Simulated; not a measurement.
{"material": "Bi in Co at 850 K", "family": "solutes at the grain boundaries of liners, plugs and other chip metals", "design": {"metal": "Co", "solute": "Bi", "kelvin": 850}, "subject": "A solute's segregation to high-angle grain boundaries of a metal", "method": "The DFT code: r²SCAN with PAW at 420 eV and Gaussian smearing of 0.2 eV, extrapolated to none, with spin where the host is Co, and a starting spin on solutes that may keep one. One solute lies in a crystal of 96 to 128 atoms, or at one of three high-angle boundaries in a periodic bicrystal of 80 to 112. The learned potential PET-OMat (or PET-MAD, for Ti, and for O and F in Co, Mo and W) picks up to four sites at each, and DFT relaxes them. The boundaries' widths, the harmonic vibrations and the thermal expansion come from such a potential. White and Coghlan's isotherm combines the sites. Each energy is corrected, from DFT's stress, for the strain that the cell would release if the grain could swell or the boundary widen. The boundary's stiffness is the potential's.", "check_against_measurements": {"summary": "No usable free energy of one solute was found measured in any of these metals, so the checks are on others. On fourteen pairs in Cu, Ni, Al, Pt and Nb, the change between two solutes was 0.28 eV off, against 0.46 for predicting no change, and on ten in Fe it was 0.55 against 0.35, mostly since P and S were 1.1 and 0.7 eV too strong, with nearly every large change in the right direction. The measured values were about 0.6 of ours, so the error grows with the strength. Four pairs in hcp metals were checked, which is too few for a verdict. Ca and Y in Mg (−0.37 and −0.25 eV) were near the −0.32 and −0.27 that we derived from single boundaries' profiles (Mouhib 2024, whose own value from the peak is about −0.16, and Robson 2016). Co and Cr in Zr were too strong by 1.2 and 0.5 eV, against tracer diffusion's −0.07 and 0 (Corvalán Moya 2007), and the cause is unchecked. In an as-grown Ru film, which needn't be at equilibrium, one impurity that segregates in our calculation wasn't enriched at the boundaries (Wang and co-workers). Nothing checks the deepest site or the added volume, and the clean boundaries' energies, which the reports print, failed a check against hot metals, by threefold in W and Mo.", "properties": {"free energy of segregation to the boundaries": {"bar": "unchecked", "least_change_taken_as_resolved": "0.7 eV"}}, "failed": {"a clean boundary's energy": "an error in a change of 0.60 in the logarithm, against a bar of 0.30 and 0.50 for predicting no change"}}, "limits": "Three ordered boundaries stand for a polycrystal's. The sites fill independently, so solutes neither attract nor repel one another, beyond their own images 5 to 10 Å away. Whether the solute would dissolve or precipitate isn't tested. A site is set aside if the boundary rebuilds around it and stays so without the solute. In the small cell one grain can slide about 1 Å towards a solute. Such sites are kept, and their number is rough. A solute with no preference comes out near −0.05 eV, since the sites that are counted can make several monolayers. The boundaries in Ti, hcp Co and Au include twins or other boundaries of low energy, since some that are more general rebuild in the potential. r²SCAN in the DFT code gives hcp Co a fault of −75 mJ/m², against a measured 27 (Korner 1983), and magnetises Pd, which is held nonmagnetic here. The causes are unchecked. A solute with spin starts from one state in each cell, and no lower one is sought. In test cells of non-magnetic metals, of which only Cu's had a grain boundary, other starts lowered none by more than 0.13 eV, except Co in Au (0.7 eV). At the twist boundaries of Ti and hcp Co, the k-mesh lacks some of the cell's symmetry along its long axis, which the DFT code may warn of. The effect wasn't measured.", "values": [{"property": "volume that one dissolved atom adds", "value": 12.519, "unit": "Å³"}, {"property": "free energy of segregation to the boundaries", "value": -1.367, "unit": "eV"}, {"property": "segregation energy at the deepest site that was calculated", "value": -1.576, "unit": "eV"}], "free_energy_of_segregation_eV_by_kelvin": {"400": -1.433, "500": -1.417, "600": -1.399, "700": -1.383, "800": -1.371, "900": -1.363}, "report": "Co is fcc here, with a = 3.514 Å and a bulk modulus of 210 GPa, and is ferromagnetic, with 1.95 µB an atom.\nIn the grain, Bi (in place of one Co, 12 neighbours at 2.62 Å and the next at 3.52) changes the volume by +12.52 Å³, or +115% of one Co atom's. The learned potential PET-OMat relaxed that cell, and r²SCAN relaxed it further.\nThe energy to move one Bi from the grain to each site, without vibrations, so that a negative one attracts it. The learned potential PET-OMat picked and first relaxed these sites, and r²SCAN in the DFT code relaxed them further wherever its forces asked for that. A site's number names a place in that clean boundary, and is the same for every solute in this metal. Its count can take in other sites that are nearly alike.\n  Σ5(210) tilt, clean 1.48 J/m² at 0 K:\n    -1.58 eV, counted as 7.2 sites/nm² (in place of one Co, 0.0 Å from site 3, 12 neighbours at 2.69–2.72 Å and the next at 3.51)\n    -1.18 eV, counted as 14.5 sites/nm² (in place of one Co, 0.3 Å from site 2, 12 neighbours at 2.58–3.03 Å and the next at 3.25)\n  Σ5(310) tilt, clean 1.42 J/m² at 0 K:\n    -1.52 eV, counted as 5.1 sites/nm² (in place of one Co, 0.1 Å from site 2, 14 neighbours at 2.67–2.88 Å and the next at 3.52)\n    -1.38 eV, counted as 5.1 sites/nm² (interstitial, 14 neighbours at 2.65–2.95 Å and the next at 3.42)\n    -0.89 eV, counted as 10.2 sites/nm² (in place of one Co, 0.2 Å from site 3, with like sites only 2.21 Å apart, 10 neighbours at 2.43–2.77 Å and the next at 3.26)\n  Σ5(100) twist, clean 1.22 J/m² at 0 K:\n    -1.18 eV, counted as 6.5 sites/nm² (in place of one Co, with the grains slid, 12 neighbours at 2.66–2.74 Å and the next at 3.39)\n    -1.07 eV, counted as 6.5 sites/nm² (in place of one Co, 0.2 Å from site 4, with like sites only 2.28 Å apart, 11 neighbours at 2.50–3.00 Å and the next at 3.21)\n    -0.41 eV, counted as 3.2 sites/nm² (interstitial, 12 neighbours at 2.55–2.91 Å and the next at 3.33)\nTo the three boundaries together, at 850 K and a quarter of a monolayer, the free energy of segregation is -1.37 eV. It would be -1.32 without the vibrations and thermal expansion, which are the learned potential's, on the structures that it relaxed.", "cells": [{"cell": "clean grain", "dft_version": "0.2.0", "k_mesh": [6, 6, 6], "energy_eV": -554207.6411889852, "stress_GPa": [[0.1289, 0.0, -0.0], [0.0, 0.1289, 0.0], [-0.0, 0.0, 0.1289]], "total_site_moment_bohr_magnetons": 210.28, "start_made_by": "the ideal lattice", "start_angstrom": {"symbols": ["Co", "Co", "Co", "Co", "Co", "Co", "Co", "Co", "Co", "Co", "Co", "Co", "Co", "Co", "Co", "Co", "Co", "Co", "Co", "Co", "Co", "Co", "Co", "Co", "Co", "Co", "Co", "Co", "Co", "Co", "Co", "Co", "Co", "Co", "Co", "Co", "Co", "Co", "Co", "Co", "Co", "Co", "Co", "Co", "Co", "Co", "Co", "Co", "Co", "Co", "Co", "Co", "Co", "Co", "Co", "Co", "Co", "Co", "Co", "Co", "Co", "Co", "Co", "Co", "Co", "Co", "Co", "Co", "Co", "Co", "Co", "Co", "Co", "Co", "Co", "Co", "Co", "Co", "Co", "Co", "Co", "Co", "Co", "Co", "Co", "Co", "Co", "Co", "Co", "Co", "Co", "Co", "Co", "Co", "Co", "Co", "Co", "Co", "Co", "Co", "Co", "Co", "Co", "Co", "Co", "Co", "Co", "Co"], "cell": [[10.5414, 0.0, 0.0], [0.0, 10.5414, 0.0], [0.0, 0.0, 10.5414]], "positions": [[0.0, 0.0, 0.0], [0.0, 1.7569, 1.7569], [1.7569, 0.0, 1.7569], [1.7569, 1.7569, 0.0], [0.0, 0.0, 3.5138], [0.0, 1.7569, 5.2707], [1.7569, 0.0, 5.2707], [1.7569, 1.7569, 3.5138], [0.0, 0.0, 7.0276], [0.0, 1.7569, 8.7845], [1.7569, 0.0, 8.7845], [1.7569, 1.7569, 7.0276], [0.0, 3.5138, 0.0], [0.0, 5.2707, 1.7569], [1.7569, 3.5138, 1.7569], [1.7569, 5.2707, 0.0], [0.0, 3.5138, 3.5138], [0.0, 5.2707, 5.2707], [1.7569, 3.5138, 5.2707], [1.7569, 5.2707, 3.5138], [0.0, 3.5138, 7.0276], [0.0, 5.2707, 8.7845], [1.7569, 3.5138, 8.7845], [1.7569, 5.2707, 7.0276], [0.0, 7.0276, 0.0], [0.0, 8.7845, 1.7569], [1.7569, 7.0276, 1.7569], [1.7569, 8.7845, 0.0], [0.0, 7.0276, 3.5138], [0.0, 8.7845, 5.2707], [1.7569, 7.0276, 5.2707], [1.7569, 8.7845, 3.5138], [0.0, 7.0276, 7.0276], [0.0, 8.7845, 8.7845], [1.7569, 7.0276, 8.7845], [1.7569, 8.7845, 7.0276], [3.5138, 0.0, 0.0], [3.5138, 1.7569, 1.7569], [5.2707, 0.0, 1.7569], [5.2707, 1.7569, 0.0], [3.5138, 0.0, 3.5138], [3.5138, 1.7569, 5.2707], [5.2707, 0.0, 5.2707], [5.2707, 1.7569, 3.5138], [3.5138, 0.0, 7.0276], [3.5138, 1.7569, 8.7845], [5.2707, 0.0, 8.7845], [5.2707, 1.7569, 7.0276], [3.5138, 3.5138, 0.0], [3.5138, 5.2707, 1.7569], [5.2707, 3.5138, 1.7569], [5.2707, 5.2707, 0.0], [3.5138, 3.5138, 3.5138], [3.5138, 5.2707, 5.2707], [5.2707, 3.5138, 5.2707], [5.2707, 5.2707, 3.5138], [3.5138, 3.5138, 7.0276], [3.5138, 5.2707, 8.7845], [5.2707, 3.5138, 8.7845], [5.2707, 5.2707, 7.0276], [3.5138, 7.0276, 0.0], [3.5138, 8.7845, 1.7569], [5.2707, 7.0276, 1.7569], [5.2707, 8.7845, 0.0], [3.5138, 7.0276, 3.5138], [3.5138, 8.7845, 5.2707], [5.2707, 7.0276, 5.2707], [5.2707, 8.7845, 3.5138], [3.5138, 7.0276, 7.0276], [3.5138, 8.7845, 8.7845], [5.2707, 7.0276, 8.7845], [5.2707, 8.7845, 7.0276], [7.0276, 0.0, 0.0], [7.0276, 1.7569, 1.7569], [8.7845, 0.0, 1.7569], [8.7845, 1.7569, 0.0], [7.0276, 0.0, 3.5138], [7.0276, 1.7569, 5.2707], [8.7845, 0.0, 5.2707], [8.7845, 1.7569, 3.5138], [7.0276, 0.0, 7.0276], [7.0276, 1.7569, 8.7845], [8.7845, 0.0, 8.7845], [8.7845, 1.7569, 7.0276], [7.0276, 3.5138, 0.0], [7.0276, 5.2707, 1.7569], [8.7845, 3.5138, 1.7569], [8.7845, 5.2707, 0.0], [7.0276, 3.5138, 3.5138], [7.0276, 5.2707, 5.2707], [8.7845, 3.5138, 5.2707], [8.7845, 5.2707, 3.5138], [7.0276, 3.5138, 7.0276], [7.0276, 5.2707, 8.7845], [8.7845, 3.5138, 8.7845], [8.7845, 5.2707, 7.0276], [7.0276, 7.0276, 0.0], [7.0276, 8.7845, 1.7569], [8.7845, 7.0276, 1.7569], [8.7845, 8.7845, 0.0], [7.0276, 7.0276, 3.5138], [7.0276, 8.7845, 5.2707], [8.7845, 7.0276, 5.2707], [8.7845, 8.7845, 3.5138], [7.0276, 7.0276, 7.0276], [7.0276, 8.7845, 8.7845], [8.7845, 7.0276, 8.7845], [8.7845, 8.7845, 7.0276]]}, "relaxed_by_dft_angstrom": {"symbols": ["Co", "Co", "Co", "Co", "Co", "Co", "Co", "Co", "Co", "Co", "Co", "Co", "Co", "Co", "Co", "Co", "Co", "Co", "Co", "Co", "Co", "Co", "Co", "Co", "Co", "Co", "Co", "Co", "Co", "Co", "Co", "Co", "Co", "Co", "Co", "Co", "Co", "Co", "Co", "Co", "Co", "Co", "Co", "Co", "Co", "Co", "Co", "Co", "Co", "Co", "Co", "Co", "Co", "Co", "Co", "Co", "Co", "Co", "Co", "Co", "Co", "Co", "Co", "Co", "Co", "Co", "Co", "Co", "Co", "Co", "Co", "Co", "Co", "Co", "Co", "Co", "Co", "Co", "Co", "Co", "Co", "Co", "Co", "Co", "Co", "Co", "Co", "Co", "Co", "Co", "Co", "Co", "Co", "Co", "Co", "Co", "Co", "Co", "Co", "Co", "Co", "Co", "Co", "Co", "Co", "Co", "Co", "Co"], "cell": [[10.5414, 0.0, 0.0], [0.0, 10.5414, 0.0], [0.0, 0.0, 10.5414]], "positions": [[0.0, 0.0, 0.0], [0.0, 1.7569, 1.7569], [1.7569, 0.0, 1.7569], [1.7569, 1.7569, 0.0], [0.0, 0.0, 3.5138], [0.0, 1.7569, 5.2707], [1.7569, 0.0, 5.2707], [1.7569, 1.7569, 3.5138], [0.0, 0.0, 7.0276], [0.0, 1.7569, 8.7845], [1.7569, 0.0, 8.7845], [1.7569, 1.7569, 7.0276], [0.0, 3.5138, 0.0], [0.0, 5.2707, 1.7569], [1.7569, 3.5138, 1.7569], [1.7569, 5.2707, 0.0], [0.0, 3.5138, 3.5138], [0.0, 5.2707, 5.2707], [1.7569, 3.5138, 5.2707], [1.7569, 5.2707, 3.5138], [0.0, 3.5138, 7.0276], [0.0, 5.2707, 8.7845], [1.7569, 3.5138, 8.7845], [1.7569, 5.2707, 7.0276], [0.0, 7.0276, 0.0], [0.0, 8.7845, 1.7569], [1.7569, 7.0276, 1.7569], [1.7569, 8.7845, 0.0], [0.0, 7.0276, 3.5138], [0.0, 8.7845, 5.2707], [1.7569, 7.0276, 5.2707], [1.7569, 8.7845, 3.5138], [0.0, 7.0276, 7.0276], [0.0, 8.7845, 8.7845], [1.7569, 7.0276, 8.7845], [1.7569, 8.7845, 7.0276], [3.5138, 0.0, 0.0], [3.5138, 1.7569, 1.7569], [5.2707, 0.0, 1.7569], [5.2707, 1.7569, 0.0], [3.5138, 0.0, 3.5138], [3.5138, 1.7569, 5.2707], [5.2707, 0.0, 5.2707], [5.2707, 1.7569, 3.5138], [3.5138, 0.0, 7.0276], [3.5138, 1.7569, 8.7845], [5.2707, 0.0, 8.7845], [5.2707, 1.7569, 7.0276], [3.5138, 3.5138, 0.0], [3.5138, 5.2707, 1.7569], [5.2707, 3.5138, 1.7569], [5.2707, 5.2707, 0.0], [3.5138, 3.5138, 3.5138], [3.5138, 5.2707, 5.2707], [5.2707, 3.5138, 5.2707], [5.2707, 5.2707, 3.5138], [3.5138, 3.5138, 7.0276], [3.5138, 5.2707, 8.7845], [5.2707, 3.5138, 8.7845], [5.2707, 5.2707, 7.0276], [3.5138, 7.0276, 0.0], [3.5138, 8.7845, 1.7569], [5.2707, 7.0276, 1.7569], [5.2707, 8.7845, 0.0], [3.5138, 7.0276, 3.5138], [3.5138, 8.7845, 5.2707], [5.2707, 7.0276, 5.2707], [5.2707, 8.7845, 3.5138], [3.5138, 7.0276, 7.0276], [3.5138, 8.7845, 8.7845], [5.2707, 7.0276, 8.7845], [5.2707, 8.7845, 7.0276], [7.0276, 0.0, 0.0], [7.0276, 1.7569, 1.7569], [8.7845, 0.0, 1.7569], [8.7845, 1.7569, 0.0], [7.0276, 0.0, 3.5138], [7.0276, 1.7569, 5.2707], [8.7845, 0.0, 5.2707], [8.7845, 1.7569, 3.5138], [7.0276, 0.0, 7.0276], [7.0276, 1.7569, 8.7845], [8.7845, 0.0, 8.7845], [8.7845, 1.7569, 7.0276], [7.0276, 3.5138, 0.0], [7.0276, 5.2707, 1.7569], [8.7845, 3.5138, 1.7569], [8.7845, 5.2707, 0.0], [7.0276, 3.5138, 3.5138], [7.0276, 5.2707, 5.2707], [8.7845, 3.5138, 5.2707], [8.7845, 5.2707, 3.5138], [7.0276, 3.5138, 7.0276], [7.0276, 5.2707, 8.7845], [8.7845, 3.5138, 8.7845], [8.7845, 5.2707, 7.0276], [7.0276, 7.0276, 0.0], [7.0276, 8.7845, 1.7569], [8.7845, 7.0276, 1.7569], [8.7845, 8.7845, 0.0], [7.0276, 7.0276, 3.5138], [7.0276, 8.7845, 5.2707], [8.7845, 7.0276, 5.2707], [8.7845, 8.7845, 3.5138], [7.0276, 7.0276, 7.0276], [7.0276, 8.7845, 8.7845], [8.7845, 7.0276, 8.7845], [8.7845, 8.7845, 7.0276]]}}, {"cell": "grain with one Bi", "site": "in place of one Co, 12 neighbours at 2.62 Å and the next at 3.52", "energy_from_the_grain_eV": 0.0, "dft_version": "0.2.0", "k_mesh": [6, 6, 6], "energy_eV": -561484.0926601706, "stress_GPa": [[-2.1144, 0.0, 0.0], [0.0, -2.1144, 0.0], [0.0, 0.0, -2.1144]], "total_site_moment_bohr_magnetons": 207.14, "start_made_by": "relaxation in the learned potential PET-OMat", "start_angstrom": {"symbols": ["Bi", "Co", "Co", "Co", "Co", "Co", "Co", "Co", "Co", "Co", "Co", "Co", "Co", "Co", "Co", "Co", "Co", "Co", "Co", "Co", "Co", "Co", "Co", "Co", "Co", "Co", "Co", "Co", "Co", "Co", "Co", "Co", "Co", "Co", "Co", "Co", "Co", "Co", "Co", "Co", "Co", "Co", "Co", "Co", "Co", "Co", "Co", "Co", "Co", "Co", "Co", "Co", "Co", "Co", "Co", "Co", "Co", "Co", "Co", "Co", "Co", "Co", "Co", "Co", "Co", "Co", "Co", "Co", "Co", "Co", "Co", "Co", "Co", "Co", "Co", "Co", "Co", "Co", "Co", "Co", "Co", "Co", "Co", "Co", "Co", "Co", "Co", "Co", "Co", "Co", "Co", "Co", "Co", "Co", "Co", "Co", "Co", "Co", "Co", "Co", "Co", "Co", "Co", "Co", "Co", "Co", "Co", "Co"], "cell": [[10.5414, 0.0, 0.0], [0.0, 10.5414, 0.0], [0.0, 0.0, 10.5414]], "positions": [[0.001141, 0.002503, 0.005775], [0.001141, 1.865656, 1.868928], [1.864295, 0.002503, 1.868928], [1.864295, 1.865656, 0.005775], [0.001141, 0.002503, 3.521269], [0.001141, 1.760023, 5.276475], [1.758661, 0.002503, 5.276475], [1.771411, 1.772772, 3.53557], [0.001141, 0.002503, 7.031681], [0.001141, 1.865656, 8.684022], [1.864295, 0.002503, 8.684022], [1.771411, 1.772772, 7.017379], [0.001141, 3.517997, 0.005775], [0.001141, 5.273203, 1.763295], [1.771411, 3.532298, 1.776044], [1.758661, 5.273203, 0.005775], [0.001141, 3.536198, 3.53947], [0.001141, 5.273203, 5.276475], [1.764651, 3.526525, 5.276475], [1.764651, 5.273203, 3.529797], [0.001141, 3.536198, 7.01348], [0.001141, 5.273203, 8.789655], [1.771411, 3.532298, 8.776906], [1.764651, 5.273203, 7.023153], [0.001141, 7.028409, 0.005775], [0.001141, 8.68075, 1.868928], [1.771411, 7.014107, 1.776044], [1.864295, 8.68075, 0.005775], [0.001141, 7.010208, 3.53947], [0.001141, 8.786383, 5.276475], [1.764651, 7.01988, 5.276475], [1.771411, 8.773634, 3.53557], [0.001141, 7.010208, 7.01348], [0.001141, 8.68075, 8.684022], [1.771411, 7.014107, 8.776906], [1.771411, 8.773634, 7.017379], [3.516635, 0.002503, 0.005775], [3.530937, 1.772772, 1.776044], [5.271841, 0.002503, 1.763295], [5.271841, 1.760023, 0.005775], [3.534836, 0.002503, 3.53947], [3.525164, 1.766012, 5.276475], [5.271841, 0.002503, 5.276475], [5.271841, 1.766012, 3.529797], [3.534836, 0.002503, 7.01348], [3.530937, 1.772772, 8.776906], [5.271841, 0.002503, 8.789655], [5.271841, 1.766012, 7.023153], [3.534836, 3.536198, 0.005775], [3.525164, 5.273203, 1.769285], [5.271841, 3.526525, 1.769285], [5.271841, 5.273203, 0.005775], [3.522209, 3.52357, 3.526842], [3.519618, 5.273203, 5.276475], [5.271841, 3.52098, 5.276475], [5.271841, 5.273203, 3.524252], [3.522209, 3.52357, 7.026108], [3.525164, 5.273203, 8.783665], [5.271841, 3.526525, 8.783665], [5.271841, 5.273203, 7.028698], [3.534836, 7.010208, 0.005775], [3.530937, 8.773634, 1.776044], [5.271841, 7.01988, 1.769285], [5.271841, 8.786383, 0.005775], [3.522209, 7.022836, 3.526842], [3.525164, 8.780393, 5.276475], [5.271841, 7.025426, 5.276475], [5.271841, 8.780393, 3.529797], [3.522209, 7.022836, 7.026108], [3.530937, 8.773634, 8.776906], [5.271841, 7.01988, 8.783665], [5.271841, 8.780393, 7.023153], [7.027047, 0.002503, 0.005775], [7.012746, 1.772772, 1.776044], [8.679388, 0.002503, 1.868928], [8.679388, 1.865656, 0.005775], [7.008846, 0.002503, 3.53947], [7.018519, 1.766012, 5.276475], [8.785022, 0.002503, 5.276475], [8.772272, 1.772772, 3.53557], [7.008846, 0.002503, 7.01348], [7.012746, 1.772772, 8.776906], [8.679388, 0.002503, 8.684022], [8.772272, 1.772772, 7.017379], [7.008846, 3.536198, 0.005775], [7.018519, 5.273203, 1.769285], [8.772272, 3.532298, 1.776044], [8.785022, 5.273203, 0.005775], [7.021474, 3.52357, 3.526842], [7.024064, 5.273203, 5.276475], [8.779032, 3.526525, 5.276475], [8.779032, 5.273203, 3.529797], [7.021474, 3.52357, 7.026108], [7.018519, 5.273203, 8.783665], [8.772272, 3.532298, 8.776906], [8.779032, 5.273203, 7.023153], [7.008846, 7.010208, 0.005775], [7.012746, 8.773634, 1.776044], [8.772272, 7.014107, 1.776044], [8.679388, 8.68075, 0.005775], [7.021474, 7.022836, 3.526842], [7.018519, 8.780393, 5.276475], [8.779032, 7.01988, 5.276475], [8.772272, 8.773634, 3.53557], [7.021474, 7.022836, 7.026108], [7.012746, 8.773634, 8.776906], [8.772272, 7.014107, 8.776906], [8.772272, 8.773634, 7.017379]]}, "relaxed_by_dft_angstrom": {"symbols": ["Bi", "Co", "Co", "Co", "Co", "Co", "Co", "Co", "Co", "Co", "Co", "Co", "Co", "Co", "Co", "Co", "Co", "Co", "Co", "Co", "Co", "Co", "Co", "Co", "Co", "Co", "Co", "Co", "Co", "Co", "Co", "Co", "Co", "Co", "Co", "Co", "Co", "Co", "Co", "Co", "Co", "Co", "Co", "Co", "Co", "Co", "Co", "Co", "Co", "Co", "Co", "Co", "Co", "Co", "Co", "Co", "Co", "Co", "Co", "Co", "Co", "Co", "Co", "Co", "Co", "Co", "Co", "Co", "Co", "Co", "Co", "Co", "Co", "Co", "Co", "Co", "Co", "Co", "Co", "Co", "Co", "Co", "Co", "Co", "Co", "Co", "Co", "Co", "Co", "Co", "Co", "Co", "Co", "Co", "Co", "Co", "Co", "Co", "Co", "Co", "Co", "Co", "Co", "Co", "Co", "Co", "Co", "Co"], "cell": [[10.5414, 0.0, 0.0], [0.0, 10.5414, 0.0], [0.0, 0.0, 10.5414]], "positions": [[0.001141, 0.002503, 0.005775], [0.001141, 1.853366, 1.856638], [1.852004, 0.002503, 1.856638], [1.852004, 1.853366, 0.005775], [0.001141, 0.002503, 3.525356], [0.001141, 1.76539, 5.276475], [1.764029, 0.002503, 5.276475], [1.774271, 1.775633, 3.535804], [0.001141, 0.002503, 7.027593], [0.001141, 1.853366, 8.696312], [1.852004, 0.002503, 8.696312], [1.774271, 1.775633, 7.017145], [0.001141, 3.522084, 0.005775], [0.001141, 5.273203, 1.768662], [1.774271, 3.532532, 1.778905], [1.764029, 5.273203, 0.005775], [0.001141, 3.534084, 3.537356], [0.001141, 5.273203, 5.276475], [1.765552, 3.527147, 5.276475], [1.765552, 5.273203, 3.530419], [0.001141, 3.534084, 7.015594], [0.001141, 5.273203, 8.784288], [1.774271, 3.532532, 8.774045], [1.765552, 5.273203, 7.022531], [0.001141, 7.024321, 0.005775], [0.001141, 8.69304, 1.856638], [1.774271, 7.013873, 1.778905], [1.852004, 8.69304, 0.005775], [0.001141, 7.012322, 3.537356], [0.001141, 8.781015, 5.276475], [1.765552, 7.019259, 5.276475], [1.774271, 8.770773, 3.535804], [0.001141, 7.012322, 7.015594], [0.001141, 8.69304, 8.696312], [1.774271, 7.013873, 8.774045], [1.774271, 8.770773, 7.017145], [3.520723, 0.002503, 0.005775], [3.531171, 1.775633, 1.778905], [5.271841, 0.002503, 1.768662], [5.271841, 1.76539, 0.005775], [3.532722, 0.002503, 3.537356], [3.525785, 1.766914, 5.276475], [5.271841, 0.002503, 5.276475], [5.271841, 1.766914, 3.530419], [3.532722, 0.002503, 7.015594], [3.531171, 1.775633, 8.774045], [5.271841, 0.002503, 8.784288], [5.271841, 1.766914, 7.022531], [3.532722, 3.534084, 0.005775], [3.525785, 5.273203, 1.770186], [5.271841, 3.527147, 1.770186], [5.271841, 5.273203, 0.005775], [3.523365, 3.524726, 3.527999], [3.521528, 5.273203, 5.276475], [5.271841, 3.522889, 5.276475], [5.271841, 5.273203, 3.526161], [3.523365, 3.524726, 7.024951], [3.525785, 5.273203, 8.782764], [5.271841, 3.527147, 8.782764], [5.271841, 5.273203, 7.026789], [3.532722, 7.012322, 0.005775], [3.531171, 8.770773, 1.778905], [5.271841, 7.019259, 1.770186], [5.271841, 8.781015, 0.005775], [3.523365, 7.021679, 3.527999], [3.525785, 8.779492, 5.276475], [5.271841, 7.023517, 5.276475], [5.271841, 8.779492, 3.530419], [3.523365, 7.021679, 7.024951], [3.531171, 8.770773, 8.774045], [5.271841, 7.019259, 8.782764], [5.271841, 8.779492, 7.022531], [7.02296, 0.002503, 0.005775], [7.012512, 1.775633, 1.778905], [8.691679, 0.002503, 1.856638], [8.691679, 1.853366, 0.005775], [7.010961, 0.002503, 3.537356], [7.017898, 1.766914, 5.276475], [8.779654, 0.002503, 5.276475], [8.769412, 1.775633, 3.535804], [7.010961, 0.002503, 7.015594], [7.012512, 1.775633, 8.774045], [8.691679, 0.002503, 8.696312], [8.769412, 1.775633, 7.017145], [7.010961, 3.534084, 0.005775], [7.017898, 5.273203, 1.770186], [8.769412, 3.532532, 1.778905], [8.779654, 5.273203, 0.005775], [7.020318, 3.524726, 3.527999], [7.022155, 5.273203, 5.276475], [8.77813, 3.527147, 5.276475], [8.77813, 5.273203, 3.530419], [7.020318, 3.524726, 7.024951], [7.017898, 5.273203, 8.782764], [8.769412, 3.532532, 8.774045], [8.77813, 5.273203, 7.022531], [7.010961, 7.012322, 0.005775], [7.012512, 8.770773, 1.778905], [8.769412, 7.013873, 1.778905], [8.691679, 8.69304, 0.005775], [7.020318, 7.021679, 3.527999], [7.017898, 8.779492, 5.276475], [8.77813, 7.019259, 5.276475], [8.769412, 8.770773, 3.535804], [7.020318, 7.021679, 7.024951], [7.012512, 8.770773, 8.774045], [8.769412, 7.013873, 8.774045], [8.769412, 8.770773, 7.017145]]}}, {"cell": "clean Σ5(210) tilt boundary", "dft_version": "0.2.0", "k_mesh": [5, 4, 2], "energy_eV": -451566.4246210194, "stress_GPa": [[1.6314, -0.0106, 0.0351], [-0.0106, 3.216, 0.0229], [0.0351, 0.0229, 0.1059]], "total_site_moment_bohr_magnetons": 171.86, "start_made_by": "relaxation in the learned potential PET-OMat", "start_angstrom": {"symbols": ["Co", "Co", "Co", "Co", "Co", "Co", "Co", "Co", "Co", "Co", "Co", "Co", "Co", "Co", "Co", "Co", "Co", "Co", "Co", "Co", "Co", "Co", "Co", "Co", "Co", "Co", "Co", "Co", "Co", "Co", "Co", "Co", "Co", "Co", "Co", "Co", "Co", "Co", "Co", "Co", "Co", "Co", "Co", "Co", "Co", "Co", "Co", "Co", "Co", "Co", "Co", "Co", "Co", "Co", "Co", "Co", "Co", "Co", "Co", "Co", "Co", "Co", "Co", "Co", "Co", "Co", "Co", "Co", "Co", "Co", "Co", "Co", "Co", "Co", "Co", "Co", "Co", "Co", "Co", "Co", "Co", "Co", "Co", "Co", "Co", "Co", "Co", "Co"], "cell": [[7.0276, 0.0, 0.0], [0.0, 7.857096, -0.0], [-1.7569, -0.78571, 17.805987]], "positions": [[1.753147, 3.133728, 14.070207], [3.510207, 4.693011, 14.590036], [1.753363, 6.259583, 15.442981], [1.753302, 3.944539, 16.295298], [3.510115, 5.486709, 17.005949], [5.267083, -0.78548, 17.817278], [1.753352, 1.585137, 0.82262], [3.510165, 3.127307, 1.533271], [3.510104, 0.812263, 2.385587], [1.75326, 2.378835, 3.238532], [3.510319, 3.938118, 3.758361], [1.752694, 5.520577, 12.975297], [1.753119, 3.137698, 11.877654], [3.509909, 4.696283, 11.354159], [3.509965, 2.325697, 10.513047], [1.753144, 3.947771, 9.649158], [1.753283, 1.571649, 8.914284], [3.510322, 3.124075, 8.17941], [1.753502, 4.74615, 7.315522], [1.753558, 2.375563, 6.474409], [3.510348, 3.934149, 5.950914], [3.510773, 1.551269, 4.853271], [3.510047, 7.062276, 14.070207], [5.267107, 0.764463, 14.590036], [3.510263, 2.331036, 15.442981], [3.510202, 0.015991, 16.295298], [5.267015, 1.558161, 17.005949], [-0.003617, 3.143068, 17.817278], [3.510252, 5.513685, 0.82262], [5.267065, 7.055855, 1.533271], [5.267004, 4.740811, 2.385587], [3.51016, 6.307383, 3.238532], [5.267219, 0.00957, 3.758361], [3.509594, 1.59203, 12.975297], [3.510019, 7.066245, 11.877654], [5.266809, 0.767735, 11.354159], [5.266865, 6.254244, 10.513047], [3.510044, 0.019223, 9.649158], [3.510183, 5.500197, 8.914284], [5.267222, 7.052623, 8.17941], [3.510402, 0.817602, 7.315522], [3.510458, 6.304111, 6.474409], [5.267248, 0.005601, 5.950914], [5.267673, 5.479817, 4.853271], [5.266947, 3.133728, 14.070207], [-0.003593, 4.693011, 14.590036], [5.267163, 6.259583, 15.442981], [5.267102, 3.944539, 16.295298], [-0.003685, 5.486709, 17.005949], [1.753283, -0.78548, 17.817278], [5.267152, 1.585137, 0.82262], [-0.003635, 3.127307, 1.533271], [-0.003696, 0.812263, 2.385587], [5.26706, 2.378835, 3.238532], [-0.003481, 3.938118, 3.758361], [5.266494, 5.520577, 12.975297], [5.266919, 3.137698, 11.877654], [-0.003891, 4.696283, 11.354159], [-0.003835, 2.325697, 10.513047], [5.266944, 3.947771, 9.649158], [5.267083, 1.571649, 8.914284], [-0.003478, 3.124075, 8.17941], [5.267302, 4.74615, 7.315522], [5.267358, 2.375563, 6.474409], [-0.003452, 3.934149, 5.950914], [-0.003027, 1.551269, 4.853271], [-0.003753, 7.062276, 14.070207], [1.753307, 0.764463, 14.590036], [-0.003537, 2.331036, 15.442981], [-0.003598, 0.015991, 16.295298], [1.753215, 1.558161, 17.005949], [3.510183, 3.143068, 17.817278], [-0.003548, 5.513685, 0.82262], [1.753265, 7.055855, 1.533271], [1.753204, 4.740811, 2.385587], [-0.00364, 6.307383, 3.238532], [1.753419, 0.00957, 3.758361], [-0.004206, 1.59203, 12.975297], [-0.003781, 7.066245, 11.877654], [1.753009, 0.767735, 11.354159], [1.753065, 6.254244, 10.513047], [-0.003756, 0.019223, 9.649158], [-0.003617, 5.500197, 8.914284], [1.753422, 7.052623, 8.17941], [-0.003398, 0.817602, 7.315522], [-0.003342, 6.304111, 6.474409], [1.753448, 0.005601, 5.950914], [1.753873, 5.479817, 4.853271]]}, "relaxed_by_dft_angstrom": {"symbols": ["Co", "Co", "Co", "Co", "Co", "Co", "Co", "Co", "Co", "Co", "Co", "Co", "Co", "Co", "Co", "Co", "Co", "Co", "Co", "Co", "Co", "Co", "Co", "Co", "Co", "Co", "Co", "Co", "Co", "Co", "Co", "Co", "Co", "Co", "Co", "Co", "Co", "Co", "Co", "Co", "Co", "Co", "Co", "Co", "Co", "Co", "Co", "Co", "Co", "Co", "Co", "Co", "Co", "Co", "Co", "Co", "Co", "Co", "Co", "Co", "Co", "Co", "Co", "Co", "Co", "Co", "Co", "Co", "Co", "Co", "Co", "Co", "Co", "Co", "Co", "Co", "Co", "Co", "Co", "Co", "Co", "Co", "Co", "Co", "Co", "Co", "Co", "Co"], "cell": [[7.0276, 0.0, 0.0], [0.0, 7.857096, 0.0], [-1.7569, -0.78571, 17.805987]], "positions": [[1.753403, 3.126752, 14.063715], [3.510309, 4.68473, 14.605615], [1.753304, 6.254845, 15.459917], [1.75337, 3.94184, 16.287407], [3.510266, 5.491234, 17.007361], [5.267083, -0.78548, 17.817278], [1.753201, 1.580612, 0.821207], [3.510097, 3.130007, 1.541161], [3.510163, 0.817001, 2.368651], [1.753158, 2.387116, 3.222953], [3.510063, 3.945094, 3.764853], [1.753025, 5.52484, 12.976732], [1.752983, 3.131037, 11.879602], [3.509924, 4.687573, 11.351225], [3.509956, 2.321942, 10.498071], [1.753191, 3.946679, 9.653115], [1.753283, 1.571649, 8.914284], [3.510276, 3.125167, 8.175454], [1.753511, 4.749904, 7.330497], [1.753543, 2.384273, 6.477343], [3.510484, 3.940809, 5.948966], [3.510442, 1.547006, 4.851836], [3.510303, 7.0553, 14.063715], [5.267209, 0.756182, 14.605615], [3.510204, 2.326297, 15.459917], [3.51027, 0.013292, 16.287407], [5.267166, 1.562686, 17.007361], [-0.003617, 3.143068, 17.817278], [3.510101, 5.50916, 0.821207], [5.266997, 7.058555, 1.541161], [5.267063, 4.745549, 2.368651], [3.510058, 6.315664, 3.222953], [5.266963, 0.016546, 3.764853], [3.509925, 1.596292, 12.976732], [3.509883, 7.059585, 11.879602], [5.266824, 0.759025, 11.351225], [5.266856, 6.25049, 10.498071], [3.510091, 0.018131, 9.653115], [3.510183, 5.500197, 8.914284], [5.267176, 7.053715, 8.175454], [3.510411, 0.821356, 7.330497], [3.510443, 6.312821, 6.477343], [5.267384, 0.012261, 5.948966], [5.267342, 5.475554, 4.851836], [5.267203, 3.126752, 14.063715], [-0.003491, 4.68473, 14.605615], [5.267104, 6.254845, 15.459917], [5.26717, 3.94184, 16.287407], [-0.003534, 5.491234, 17.007361], [1.753283, -0.78548, 17.817278], [5.267001, 1.580612, 0.821207], [-0.003703, 3.130007, 1.541161], [-0.003637, 0.817001, 2.368651], [5.266958, 2.387116, 3.222953], [-0.003737, 3.945094, 3.764853], [5.266825, 5.52484, 12.976732], [5.266783, 3.131037, 11.879602], [-0.003876, 4.687573, 11.351225], [-0.003844, 2.321942, 10.498071], [5.266991, 3.946679, 9.653115], [5.267083, 1.571649, 8.914284], [-0.003524, 3.125167, 8.175454], [5.267311, 4.749904, 7.330497], [5.267343, 2.384273, 6.477343], [-0.003316, 3.940809, 5.948966], [-0.003358, 1.547006, 4.851836], [-0.003497, 7.0553, 14.063715], [1.753409, 0.756182, 14.605615], [-0.003596, 2.326297, 15.459917], [-0.00353, 0.013292, 16.287407], [1.753366, 1.562686, 17.007361], [3.510183, 3.143068, 17.817278], [-0.003699, 5.50916, 0.821207], [1.753197, 7.058555, 1.541161], [1.753263, 4.745549, 2.368651], [-0.003742, 6.315664, 3.222953], [1.753163, 0.016546, 3.764853], [-0.003875, 1.596292, 12.976732], [-0.003917, 7.059585, 11.879602], [1.753024, 0.759025, 11.351225], [1.753056, 6.25049, 10.498071], [-0.003709, 0.018131, 9.653115], [-0.003617, 5.500197, 8.914284], [1.753376, 7.053715, 8.175454], [-0.003389, 0.821356, 7.330497], [-0.003357, 6.312821, 6.477343], [1.753584, 0.012261, 5.948966], [1.753542, 5.475554, 4.851836]]}}, {"cell": "Σ5(210) tilt boundary with one Bi", "site": "in place of one Co, 0.0 Å from site 3, 12 neighbours at 2.69–2.72 Å and the next at 3.51", "energy_from_the_grain_eV": -1.576, "dft_version": "0.2.0", "k_mesh": [5, 4, 2], "energy_eV": -458844.42274746654, "stress_GPa": [[-0.8777, -0.0134, 0.0014], [-0.0134, 0.8738, -0.026], [0.0014, -0.026, -2.9802]], "total_site_moment_bohr_magnetons": 168.55, "start_made_by": "relaxation in the learned potential PET-OMat", "start_angstrom": {"symbols": ["Co", "Co", "Co", "Co", "Co", "Co", "Co", "Co", "Co", "Co", "Co", "Co", "Co", "Co", "Co", "Co", "Co", "Co", "Co", "Co", "Co", "Co", "Co", "Co", "Co", "Co", "Co", "Co", "Co", "Co", "Co", "Co", "Co", "Co", "Co", "Co", "Co", "Co", "Co", "Co", "Co", "Co", "Co", "Co", "Co", "Co", "Co", "Co", "Co", "Co", "Co", "Co", "Co", "Co", "Co", "Co", "Co", "Co", "Co", "Co", "Co", "Co", "Co", "Co", "Co", "Co", "Co", "Co", "Co", "Co", "Co", "Co", "Co", "Co", "Co", "Co", "Co", "Bi", "Co", "Co", "Co", "Co", "Co", "Co", "Co", "Co", "Co", "Co"], "cell": [[7.0276, 0.0, 0.0], [0.0, 7.857096, 0.0], [-1.7569, -0.78571, 17.805987]], "positions": [[1.848489, 3.173955, 14.095428], [3.510143, 4.705635, 14.702883], [1.759036, 6.239819, 15.503267], [1.754101, 3.935491, 16.347301], [3.510178, 5.481919, 17.066681], [5.278869, -0.796477, 17.855133], [1.752922, 1.578391, 0.855215], [3.509062, 3.134751, 1.586129], [3.508804, 0.827755, 2.388126], [1.752788, 2.401301, 3.251033], [3.510315, 3.965331, 3.775779], [1.783013, 5.503195, 12.981078], [1.846519, 3.180935, 11.86042], [3.509138, 4.714499, 11.262952], [3.510378, 2.33668, 10.412966], [1.754554, 3.948805, 9.608092], [1.753996, 1.583366, 8.840126], [3.510489, 3.13395, 8.125086], [1.748121, 4.762524, 7.307785], [1.75323, 2.406346, 6.420819], [3.510423, 3.971189, 5.939269], [3.50894, 1.556224, 4.843161], [3.510475, 7.042103, 14.073226], [5.174399, 0.736963, 14.7981], [3.510209, 2.333791, 15.559522], [3.510054, -0.013781, 16.351285], [5.266105, 1.55954, 17.085062], [-0.003716, 3.14197, 17.873822], [3.506836, 5.510956, 0.861526], [5.266639, 7.064344, 1.567822], [5.265637, 4.762395, 2.398839], [3.511036, 6.333722, 3.252496], [5.266438, 0.034444, 3.770422], [3.510082, 1.553355, 12.978184], [3.510071, 7.055711, 11.87847], [5.179116, 0.749554, 11.16051], [5.260439, 6.244167, 10.468416], [3.509838, 0.002988, 9.597296], [3.510252, 5.504731, 8.863333], [5.283043, 7.051541, 8.149643], [3.510444, 0.831414, 7.294974], [3.510159, 6.333032, 6.455617], [5.270434, 0.026402, 5.942109], [5.267972, 5.495233, 4.853501], [5.17252, 3.173967, 14.095078], [-0.003774, 4.648521, 14.633665], [5.261148, 6.239955, 15.503599], [5.266127, 3.935351, 16.346972], [-0.003833, 5.482181, 17.034458], [1.740989, -0.796409, 17.854764], [5.266775, 1.576832, 0.866323], [-0.003111, 3.134006, 1.584183], [-0.002435, 0.827774, 2.388865], [5.266931, 2.403288, 3.257446], [-0.003935, 3.967333, 3.769865], [5.236442, 5.502493, 12.981307], [5.173982, 3.181795, 11.860215], [-0.003956, 4.657781, 11.334635], [-0.004177, 2.377285, 10.362833], [5.265762, 3.9492, 9.608062], [5.266375, 1.583405, 8.840194], [-0.003774, 3.136475, 8.126824], [5.272706, 4.762334, 7.307412], [5.266623, 2.406184, 6.418678], [-0.002802, 3.964273, 5.930265], [-0.001751, 1.555045, 4.84514], [-0.00356, 6.933221, 14.101588], [1.845862, 0.736876, 14.799118], [-0.003665, 2.374781, 15.610964], [-0.003517, 0.007781, 16.304556], [1.754477, 1.560079, 17.086068], [3.5099, 3.142932, 17.88018], [-0.000898, 5.510569, 0.862165], [1.753018, 7.059564, 1.565556], [1.754373, 4.762988, 2.405475], [-0.005137, 6.335068, 3.252272], [1.753762, 0.031132, 3.770168], [-0.003271, 1.544772, 12.984175], [-0.003092, 6.943333, 11.85269], [1.840668, 0.749877, 11.159691], [1.75975, 6.244286, 10.467478], [-0.003713, 0.02327, 9.645645], [-0.00361, 5.500123, 8.903596], [1.737639, 7.051759, 8.149478], [-0.003561, 0.835228, 7.305076], [-0.003908, 6.326343, 6.462066], [1.750955, 0.026401, 5.942281], [1.753105, 5.495842, 4.854225]]}, "relaxed_by_dft_angstrom": {"symbols": ["Co", "Co", "Co", "Co", "Co", "Co", "Co", "Co", "Co", "Co", "Co", "Co", "Co", "Co", "Co", "Co", "Co", "Co", "Co", "Co", "Co", "Co", "Co", "Co", "Co", "Co", "Co", "Co", "Co", "Co", "Co", "Co", "Co", "Co", "Co", "Co", "Co", "Co", "Co", "Co", "Co", "Co", "Co", "Co", "Co", "Co", "Co", "Co", "Co", "Co", "Co", "Co", "Co", "Co", "Co", "Co", "Co", "Co", "Co", "Co", "Co", "Co", "Co", "Co", "Co", "Co", "Co", "Co", "Co", "Co", "Co", "Co", "Co", "Co", "Co", "Co", "Co", "Bi", "Co", "Co", "Co", "Co", "Co", "Co", "Co", "Co", "Co", "Co"], "cell": [[7.0276, 0.0, 0.0], [0.0, 7.857096, 0.0], [-1.7569, -0.78571, 17.805987]], "positions": [[1.866006, 3.162281, 14.100694], [3.510307, 4.716945, 14.710749], [1.750129, 6.231766, 15.500642], [1.75187, 3.93128, 16.346802], [3.509923, 5.477548, 17.062249], [5.273088, -0.796957, 17.860788], [1.753385, 1.582655, 0.863339], [3.508058, 3.136854, 1.581973], [3.509747, 0.828791, 2.397311], [1.75329, 2.405148, 3.262139], [3.510102, 3.963223, 3.771437], [1.789009, 5.48864, 12.982836], [1.863545, 3.172107, 11.857868], [3.509975, 4.728795, 11.252964], [3.51, 2.341265, 10.393397], [1.751337, 3.942552, 9.60741], [1.755798, 1.581703, 8.835659], [3.510168, 3.137087, 8.118877], [1.751376, 4.763372, 7.304342], [1.753818, 2.410274, 6.417992], [3.509558, 3.970023, 5.933187], [3.509235, 1.552793, 4.841468], [3.510398, 7.047163, 14.078857], [5.191237, 0.729741, 14.804692], [3.510196, 2.336997, 15.576545], [3.50991, -0.018307, 16.36166], [5.26571, 1.555434, 17.088159], [-0.003697, 3.142715, 17.880539], [3.508111, 5.512629, 0.864873], [5.266891, 7.063428, 1.571258], [5.267402, 4.766616, 2.409174], [3.511365, 6.335197, 3.264732], [5.267106, 0.033117, 3.770796], [3.510333, 1.561899, 12.979761], [3.509976, 7.062922, 11.875065], [5.191976, 0.744795, 11.145168], [5.269221, 6.23515, 10.472527], [3.510291, 0.000437, 9.584179], [3.510058, 5.498623, 8.868478], [5.274905, 7.050095, 8.146817], [3.510005, 0.835625, 7.28695], [3.509797, 6.333749, 6.440866], [5.271416, 0.028927, 5.942894], [5.26819, 5.49264, 4.854125], [5.154109, 3.162431, 14.100496], [-0.003695, 4.664958, 14.644611], [5.270156, 6.231578, 15.501142], [5.268494, 3.93117, 16.34698], [-0.003478, 5.480576, 17.043201], [1.747116, -0.796989, 17.860679], [5.266637, 1.583194, 0.868402], [-0.001723, 3.137198, 1.582168], [-0.003679, 0.829893, 2.397847], [5.266658, 2.404796, 3.264877], [-0.003653, 3.961854, 3.772584], [5.231291, 5.488532, 12.982619], [5.156653, 3.172305, 11.857549], [-0.003399, 4.673716, 11.326578], [-0.003776, 2.367174, 10.386211], [5.268768, 3.942685, 9.607236], [5.264608, 1.581753, 8.834896], [-0.00365, 3.135186, 8.12276], [5.268852, 4.76329, 7.303618], [5.267019, 2.410301, 6.417498], [-0.003129, 3.969983, 5.934035], [-0.002516, 1.555138, 4.842233], [-0.00387, 6.967016, 14.101777], [1.829356, 0.729729, 14.803809], [-0.003815, 2.362683, 15.57894], [-0.003504, -0.003731, 16.334543], [1.754329, 1.555903, 17.08765], [3.510078, 3.145035, 17.885558], [-0.001719, 5.512529, 0.864638], [1.753184, 7.058806, 1.569114], [1.752834, 4.764613, 2.408799], [-0.005241, 6.335072, 3.262546], [1.752727, 0.031647, 3.768392], [-0.003829, 1.564408, 12.982086], [-0.003704, 6.976976, 11.848249], [1.828021, 0.744528, 11.145428], [1.750826, 6.23533, 10.472278], [-0.003729, 0.015345, 9.612859], [-0.003546, 5.498176, 8.89359], [1.74564, 7.050528, 8.146081], [-0.00303, 0.839696, 7.29487], [-0.00288, 6.330152, 6.452972], [1.749226, 0.029733, 5.940869], [1.752337, 5.492821, 4.852693]]}}, {"cell": "Σ5(210) tilt boundary with one Bi", "site": "in place of one Co, 0.3 Å from site 2, 12 neighbours at 2.58–3.03 Å and the next at 3.25", "energy_from_the_grain_eV": -1.18, "dft_version": "0.2.0", "k_mesh": [5, 4, 2], "energy_eV": -458844.0494647945, "stress_GPa": [[-0.8153, -0.0129, -0.0015], [-0.0129, 0.5318, -0.2676], [-0.0015, -0.2676, -2.662]], "total_site_moment_bohr_magnetons": 168.71, "start_made_by": "relaxation in the learned potential PET-OMat", "start_angstrom": {"symbols": ["Co", "Co", "Co", "Co", "Co", "Co", "Co", "Co", "Co", "Co", "Co", "Co", "Co", "Co", "Co", "Co", "Co", "Co", "Co", "Co", "Co", "Co", "Co", "Co", "Co", "Co", "Co", "Co", "Co", "Co", "Co", "Co", "Co", "Co", "Co", "Co", "Co", "Co", "Co", "Co", "Co", "Co", "Co", "Co", "Co", "Co", "Co", "Co", "Co", "Co", "Co", "Co", "Co", "Co", "Co", "Co", "Co", "Bi", "Co", "Co", "Co", "Co", "Co", "Co", "Co", "Co", "Co", "Co", "Co", "Co", "Co", "Co", "Co", "Co", "Co", "Co", "Co", "Co", "Co", "Co", "Co", "Co", "Co", "Co", "Co", "Co", "Co", "Co"], "cell": [[7.0276, 0.0, 0.0], [0.0, 7.857096, 0.0], [-1.7569, -0.78571, 17.805987]], "positions": [[1.776348, 3.127688, 14.102737], [3.509375, 4.669537, 14.782362], [1.754329, 6.261109, 15.534191], [1.744053, 3.929354, 16.341664], [3.50894, 5.492704, 17.075152], [5.269932, -0.783323, 17.857998], [1.7526, 1.581234, 0.841192], [3.509882, 3.130759, 1.550655], [3.508957, 0.83062, 2.384595], [1.753371, 2.402284, 3.234696], [3.509832, 3.964782, 3.746712], [1.992013, 5.56124, 13.108711], [1.964836, 3.038574, 11.911254], [3.508504, 4.730149, 11.211814], [3.510313, 2.289914, 10.352482], [1.798599, 3.917509, 9.595519], [1.738041, 1.562856, 8.862375], [3.510907, 3.126499, 8.121113], [1.764119, 4.749975, 7.288681], [1.749535, 2.389934, 6.441737], [3.511007, 3.938892, 5.910992], [3.509148, 1.55499, 4.841528], [3.510627, 7.110309, 14.133933], [5.310831, 0.748749, 14.636489], [3.509363, 2.296021, 15.489811], [3.509682, 0.009485, 16.343669], [5.273992, 1.553787, 17.033045], [-0.004805, 3.136598, 17.849141], [3.508834, 5.512109, 0.855405], [5.264985, 7.067808, 1.571157], [5.270724, 4.757059, 2.375492], [3.509958, 6.332779, 3.253545], [5.269365, 0.036815, 3.763039], [3.511861, 1.508043, 12.997275], [3.512007, 7.079538, 11.892731], [5.225303, 0.768229, 11.28411], [5.231931, 6.324816, 10.425715], [3.510477, -0.010988, 9.611816], [3.51081, 5.503646, 8.844971], [5.263958, 7.046222, 8.125384], [3.510555, 0.822309, 7.300626], [3.510276, 6.320318, 6.407857], [5.270298, 0.024185, 5.928458], [5.277339, 5.48015, 4.836107], [5.243064, 3.126624, 14.102354], [-0.003623, 4.688703, 14.715754], [5.265017, 6.26016, 15.535294], [5.275363, 3.92869, 16.339358], [-0.003418, 5.489561, 17.053986], [1.749139, -0.782901, 17.857975], [5.266373, 1.586237, 0.85073], [-0.004646, 3.134313, 1.55622], [-0.003305, 0.832064, 2.382398], [5.265855, 2.403353, 3.239825], [-0.003965, 3.956644, 3.765799], [5.02804, 5.557941, 13.109455], [5.056558, 3.040596, 11.910227], [-0.002788, 4.670949, 11.651458], [-0.003048, 2.230459, 10.500259], [5.222864, 3.918119, 9.595859], [5.283215, 1.563326, 8.861797], [-0.003079, 3.123259, 8.16885], [5.25753, 4.750015, 7.288519], [5.271115, 2.389503, 6.439513], [-0.002719, 3.940988, 5.942303], [-0.001877, 1.559538, 4.839974], [-0.004909, 6.991762, 14.08219], [1.707945, 0.748149, 14.632599], [-0.00406, 2.3304, 15.488133], [-0.004329, 0.003722, 16.304525], [1.745202, 1.552735, 17.03042], [3.509998, 3.134074, 17.840013], [-0.003549, 5.513276, 0.850039], [1.754158, 7.0626, 1.567543], [1.748856, 4.757282, 2.379904], [-0.004535, 6.329641, 3.235723], [1.750234, 0.034635, 3.761701], [-0.005126, 1.630693, 12.993752], [-0.003157, 7.305944, 11.910191], [1.795476, 0.766927, 11.286965], [1.789627, 6.326053, 10.425286], [-0.003076, 0.009092, 9.592264], [-0.00261, 5.513155, 8.796236], [1.757476, 7.046371, 8.124244], [-0.003051, 0.823053, 7.296835], [-0.003107, 6.317418, 6.449069], [1.75185, 0.024597, 5.927456], [1.743882, 5.480467, 4.837265]]}, "relaxed_by_dft_angstrom": {"symbols": ["Co", "Co", "Co", "Co", "Co", "Co", "Co", "Co", "Co", "Co", "Co", "Co", "Co", "Co", "Co", "Co", "Co", "Co", "Co", "Co", "Co", "Co", "Co", "Co", "Co", "Co", "Co", "Co", "Co", "Co", "Co", "Co", "Co", "Co", "Co", "Co", "Co", "Co", "Co", "Co", "Co", "Co", "Co", "Co", "Co", "Co", "Co", "Co", "Co", "Co", "Co", "Co", "Co", "Co", "Co", "Co", "Co", "Bi", "Co", "Co", "Co", "Co", "Co", "Co", "Co", "Co", "Co", "Co", "Co", "Co", "Co", "Co", "Co", "Co", "Co", "Co", "Co", "Co", "Co", "Co", "Co", "Co", "Co", "Co", "Co", "Co", "Co", "Co"], "cell": [[7.0276, 0.0, 0.0], [0.0, 7.857096, 0.0], [-1.7569, -0.78571, 17.805987]], "positions": [[1.761437, 3.153611, 14.10337], [3.509991, 4.684779, 14.772836], [1.754923, 6.274261, 15.521046], [1.746852, 3.942292, 16.343784], [3.509806, 5.500751, 17.069193], [5.268972, -0.774307, 17.858715], [1.752851, 1.591316, 0.844254], [3.50949, 3.138388, 1.550195], [3.508475, 0.837495, 2.388442], [1.754994, 2.407327, 3.24195], [3.510067, 3.966017, 3.746658], [1.996214, 5.58341, 13.101875], [2.018055, 3.031474, 11.914258], [3.509793, 4.7368, 11.218233], [3.510155, 2.261908, 10.329924], [1.786636, 3.90008, 9.593574], [1.738842, 1.53926, 8.859378], [3.510657, 3.117531, 8.110511], [1.762776, 4.744268, 7.281432], [1.751872, 2.383551, 6.443546], [3.510022, 3.941911, 5.908943], [3.508783, 1.547011, 4.836101], [3.510617, 7.120828, 14.143503], [5.307328, 0.770039, 14.638999], [3.509663, 2.320934, 15.478435], [3.510176, 0.028425, 16.347691], [5.270165, 1.564501, 17.036005], [-0.00402, 3.148917, 17.852901], [3.508909, 5.522958, 0.856621], [5.266081, 7.07308, 1.568144], [5.269683, 4.764087, 2.383097], [3.510887, 6.339215, 3.25838], [5.270218, 0.04041, 3.761094], [3.510668, 1.486915, 13.016533], [3.510137, 7.084562, 11.88698], [5.219205, 0.758787, 11.272273], [5.241428, 6.294709, 10.429033], [3.510167, -0.037905, 9.598027], [3.510294, 5.480399, 8.844978], [5.258064, 7.032761, 8.119591], [3.510345, 0.81329, 7.296725], [3.510501, 6.316678, 6.410186], [5.275361, 0.016139, 5.926165], [5.280602, 5.477154, 4.835225], [5.258422, 3.153044, 14.103008], [-0.003787, 4.700214, 14.727581], [5.265162, 6.273935, 15.521342], [5.273101, 3.941762, 16.342388], [-0.003642, 5.500723, 17.054391], [1.751251, -0.774383, 17.858592], [5.267355, 1.594233, 0.855791], [-0.003379, 3.140881, 1.555146], [-0.002022, 0.839047, 2.3883], [5.264991, 2.408227, 3.244299], [-0.003835, 3.959147, 3.761917], [5.022692, 5.581941, 13.101595], [5.002323, 3.032243, 11.913641], [-0.003331, 4.613521, 11.695746], [-0.003737, 2.217975, 10.489938], [5.233793, 3.900185, 9.593712], [5.281599, 1.539349, 8.858718], [-0.003736, 3.112888, 8.157932], [5.258181, 4.744021, 7.280918], [5.26945, 2.383439, 6.441049], [-0.002696, 3.93843, 5.938943], [-0.001818, 1.564379, 4.838944], [-0.004482, 7.020841, 14.087793], [1.712406, 0.769622, 14.636564], [-0.003677, 2.343753, 15.497934], [-0.003788, 0.013532, 16.315262], [1.749936, 1.563417, 17.033677], [3.510148, 3.142449, 17.842225], [-0.002755, 5.523509, 0.852593], [1.754089, 7.070163, 1.565991], [1.750414, 4.765312, 2.387218], [-0.004372, 6.336856, 3.244392], [1.750239, 0.037467, 3.760746], [-0.004891, 1.629268, 12.98571], [-0.004051, 7.279365, 11.904007], [1.800778, 0.758704, 11.273296], [1.778993, 6.295216, 10.428893], [-0.003574, -0.014866, 9.591466], [-0.003459, 5.491288, 8.817074], [1.762602, 7.032864, 8.119419], [-0.003308, 0.811582, 7.297943], [-0.003311, 6.310282, 6.451791], [1.745303, 0.016114, 5.92614], [1.740148, 5.477494, 4.835365]]}}, {"cell": "clean Σ5(310) tilt boundary", "dft_version": "0.2.0", "k_mesh": [5, 4, 2], "energy_eV": -492618.604804432, "stress_GPa": [[0.0488, 0.0481, -0.0132], [0.0481, 1.1617, 0.0395], [-0.0132, 0.0395, 0.5342]], "total_site_moment_bohr_magnetons": 187.54, "start_made_by": "relaxation in the learned potential PET-OMat", "start_angstrom": {"symbols": ["Co", "Co", "Co", "Co", "Co", "Co", "Co", "Co", "Co", "Co", "Co", "Co", "Co", "Co", "Co", "Co", "Co", "Co", "Co", "Co", "Co", "Co", "Co", "Co", "Co", "Co", "Co", "Co", "Co", "Co", "Co", "Co", "Co", "Co", "Co", "Co", "Co", "Co", "Co", "Co", "Co", "Co", "Co", "Co", "Co", "Co", "Co", "Co", "Co", "Co", "Co", "Co", "Co", "Co", "Co", "Co", "Co", "Co", "Co", "Co", "Co", "Co", "Co", "Co", "Co", "Co", "Co", "Co", "Co", "Co", "Co", "Co", "Co", "Co", "Co", "Co", "Co", "Co", "Co", "Co", "Co", "Co", "Co", "Co", "Co", "Co", "Co", "Co", "Co", "Co", "Co", "Co", "Co", "Co", "Co", "Co"], "cell": [[3.5138, 5.555806, 0.0], [-7.0276, 5.555806, 0.0], [0.0, 1.111161, 18.178242]], "positions": [[-2.636704, 10.810594, 14.196378], [-0.879789, 6.961, 14.578898], [-2.636742, 8.63243, 15.111154], [-4.393464, 4.709042, 15.663759], [-6.150515, 6.427801, 16.287619], [-0.879741, 8.071929, 16.793511], [-2.636578, 9.732866, 17.362056], [-4.393451, 5.840292, 17.896879], [-2.637217, 6.413641, 0.308053], [-0.88029, 8.076872, 0.842876], [-2.637127, 9.737809, 1.411421], [-0.880153, 5.826131, 1.917313], [-2.637203, 7.544891, 2.541173], [-0.880126, 9.177308, 3.093778], [-6.150879, 5.292933, 3.626034], [-0.880163, 6.999144, 4.008554], [-2.636998, 7.456499, 13.091003], [-0.879883, 9.191153, 13.092301], [-2.636728, 10.813626, 11.986656], [-0.880039, 6.962441, 11.600728], [-2.63668, 8.631593, 11.071899], [-4.393859, 4.705992, 10.527777], [-2.637061, 6.431985, 9.886999], [-0.880114, 8.075699, 9.394376], [-2.636754, 9.734039, 8.810556], [-4.393606, 5.821948, 8.317933], [-2.636809, 7.547941, 7.677155], [-0.880188, 9.178145, 7.133033], [-6.150629, 5.291491, 6.604204], [-0.88014, 6.996112, 6.218275], [-2.636985, 8.618585, 5.112631], [-4.39367, 4.797433, 5.113929], [0.877096, 5.254789, 14.196378], [-4.393589, 6.961, 14.578898], [0.877058, 3.076624, 15.111154], [-4.393464, 10.264847, 15.663759], [0.877085, 6.427801, 16.287619], [-4.393541, 8.071929, 16.793511], [0.877222, 4.177061, 17.362056], [2.634149, 5.840292, 17.896879], [-6.151017, 6.413641, 0.308053], [-4.39409, 8.076872, 0.842876], [0.876673, 4.182003, 1.411421], [-4.393953, 5.826131, 1.917313], [0.876597, 1.989085, 2.541173], [-4.393926, 9.177308, 3.093778], [0.876721, 5.292933, 3.626034], [-4.393963, 6.999144, 4.008554], [-6.150798, 7.456499, 13.091003], [-4.393683, 9.191153, 13.092301], [0.877072, 5.257821, 11.986656], [-4.393839, 6.962441, 11.600728], [0.87712, 3.075787, 11.071899], [-4.393859, 10.261798, 10.527777], [-6.150861, 6.431985, 9.886999], [-4.393914, 8.075699, 9.394376], [0.877046, 4.178233, 8.810556], [2.633994, 5.821948, 8.317933], [0.876991, 1.992135, 7.677155], [-4.393988, 9.178145, 7.133033], [0.876971, 5.291491, 6.604204], [-4.39394, 6.996112, 6.218275], [0.876815, 3.062779, 5.112631], [2.63393, 4.797433, 5.113929], [-2.636704, 5.254789, 14.196378], [2.634011, 6.961, 14.578898], [-2.636742, 3.076624, 15.111154], [-0.879664, 4.709042, 15.663759], [-2.636715, 6.427801, 16.287619], [-0.879741, 2.516124, 16.793511], [-2.636578, 4.177061, 17.362056], [-0.879651, 5.840292, 17.896879], [0.876583, 6.413641, 0.308053], [-0.88029, 2.521066, 0.842876], [-2.637127, 4.182003, 1.411421], [2.633647, 5.826131, 1.917313], [0.876597, 7.544891, 2.541173], [-0.880126, 3.621503, 3.093778], [-2.637079, 5.292933, 3.626034], [-0.880163, 1.443338, 4.008554], [0.876802, 7.456499, 13.091003], [-0.879883, 3.635347, 13.092301], [-2.636728, 5.257821, 11.986656], [2.633761, 6.962441, 11.600728], [-2.63668, 3.075787, 11.071899], [-0.880059, 4.705992, 10.527777], [0.876739, 6.431985, 9.886999], [-0.880114, 2.519893, 9.394376], [-2.636754, 4.178233, 8.810556], [-0.879806, 5.821948, 8.317933], [0.876991, 7.547941, 7.677155], [-0.880188, 3.62234, 7.133033], [-2.636829, 5.291491, 6.604204], [-0.88014, 1.440306, 6.218275], [-2.636985, 3.062779, 5.112631], [-0.87987, 4.797433, 5.113929]]}, "relaxed_by_dft_angstrom": {"symbols": ["Co", "Co", "Co", "Co", "Co", "Co", "Co", "Co", "Co", "Co", "Co", "Co", "Co", "Co", "Co", "Co", "Co", "Co", "Co", "Co", "Co", "Co", "Co", "Co", "Co", "Co", "Co", "Co", "Co", "Co", "Co", "Co", "Co", "Co", "Co", "Co", "Co", "Co", "Co", "Co", "Co", "Co", "Co", "Co", "Co", "Co", "Co", "Co", "Co", "Co", "Co", "Co", "Co", "Co", "Co", "Co", "Co", "Co", "Co", "Co", "Co", "Co", "Co", "Co", "Co", "Co", "Co", "Co", "Co", "Co", "Co", "Co", "Co", "Co", "Co", "Co", "Co", "Co", "Co", "Co", "Co", "Co", "Co", "Co", "Co", "Co", "Co", "Co", "Co", "Co", "Co", "Co", "Co", "Co", "Co", "Co"], "cell": [[3.5138, 5.555806, 0.0], [-7.0276, 5.555806, 0.0], [0.0, 1.111161, 18.178242]], "positions": [[-2.636446, 10.809522, 14.195969], [-0.879503, 6.940236, 14.581838], [-2.636291, 8.62345, 15.123669], [-4.393398, 4.700156, 15.673595], [-6.150312, 6.422511, 16.290955], [-0.879608, 8.066246, 16.784538], [-2.636683, 9.733011, 17.356532], [-4.393758, 5.841734, 17.901857], [-2.63691, 6.412199, 0.303075], [-0.880185, 8.076727, 0.8484], [-2.63726, 9.743492, 1.420394], [-0.880355, 5.831422, 1.913977], [-2.63727, 7.553777, 2.531337], [-0.880577, 9.186288, 3.081263], [-6.151165, 5.313697, 3.623094], [-0.880422, 7.000217, 4.008963], [-2.636435, 7.434305, 13.09108], [-0.879287, 9.23445, 13.08801], [-2.636367, 10.818494, 11.985196], [-0.879501, 6.948737, 11.59576], [-2.636293, 8.628003, 11.05985], [-4.393476, 4.69969, 10.51775], [-2.636699, 6.430099, 9.886192], [-0.87992, 8.073597, 9.393431], [-2.636948, 9.736141, 8.811501], [-4.393969, 5.823833, 8.31874], [-2.637192, 7.554242, 7.687182], [-0.880575, 9.181736, 7.145081], [-6.151167, 5.305195, 6.609172], [-0.8805, 6.991244, 6.219736], [-2.637581, 8.575288, 5.116922], [-4.394232, 4.819628, 5.113852], [0.877354, 5.253716, 14.195969], [-4.393303, 6.940236, 14.581838], [0.877509, 3.067644, 15.123669], [-4.393398, 10.255962, 15.673595], [0.877288, 6.422511, 16.290955], [-4.393408, 8.066246, 16.784538], [0.877117, 4.177205, 17.356532], [2.633842, 5.841734, 17.901857], [-6.15071, 6.412199, 0.303075], [-4.393985, 8.076727, 0.8484], [0.87654, 4.187686, 1.420394], [-4.394155, 5.831422, 1.913977], [0.87653, 1.997971, 2.531337], [-4.394377, 9.186288, 3.081263], [0.876435, 5.313697, 3.623094], [-4.394222, 7.000217, 4.008963], [-6.150235, 7.434305, 13.09108], [-4.393087, 9.23445, 13.08801], [0.877433, 5.262688, 11.985196], [-4.393301, 6.948737, 11.59576], [0.877507, 3.072197, 11.05985], [-4.393476, 10.255496, 10.51775], [-6.150499, 6.430099, 9.886192], [-4.39372, 8.073597, 9.393431], [0.876852, 4.180335, 8.811501], [2.633631, 5.823833, 8.31874], [0.876608, 1.998436, 7.687182], [-4.394375, 9.181736, 7.145081], [0.876433, 5.305195, 6.609172], [-4.3943, 6.991244, 6.219736], [0.876219, 3.019482, 5.116922], [2.633368, 4.819628, 5.113852], [-2.636446, 5.253716, 14.195969], [2.634297, 6.940236, 14.581838], [-2.636291, 3.067644, 15.123669], [-0.879598, 4.700156, 15.673595], [-2.636512, 6.422511, 16.290955], [-0.879608, 2.51044, 16.784538], [-2.636683, 4.177205, 17.356532], [-0.879958, 5.841734, 17.901857], [0.87689, 6.412199, 0.303075], [-0.880185, 2.520921, 0.8484], [-2.63726, 4.187686, 1.420394], [2.633445, 5.831422, 1.913977], [0.87653, 7.553777, 2.531337], [-0.880577, 3.630482, 3.081263], [-2.637365, 5.313697, 3.623094], [-0.880422, 1.444411, 4.008963], [0.877365, 7.434305, 13.09108], [-0.879287, 3.678644, 13.08801], [-2.636367, 5.262688, 11.985196], [2.634299, 6.948737, 11.59576], [-2.636293, 3.072197, 11.05985], [-0.879676, 4.69969, 10.51775], [0.877101, 6.430099, 9.886192], [-0.87992, 2.517791, 9.393431], [-2.636948, 4.180335, 8.811501], [-0.880169, 5.823833, 8.31874], [0.876608, 7.554242, 7.687182], [-0.880575, 3.62593, 7.145081], [-2.637367, 5.305195, 6.609172], [-0.8805, 1.435438, 6.219736], [-2.637581, 3.019482, 5.116922], [-0.880432, 4.819628, 5.113852]]}}, {"cell": "Σ5(310) tilt boundary with one Bi", "site": "in place of one Co, 0.1 Å from site 2, 14 neighbours at 2.67–2.88 Å and the next at 3.52", "energy_from_the_grain_eV": -1.519, "dft_version": "0.2.0", "k_mesh": [5, 4, 2], "energy_eV": -499896.58645443566, "stress_GPa": [[-2.176, 0.0849, -0.0218], [0.0849, -1.3129, -0.0451], [-0.0218, -0.0451, -1.8788]], "total_site_moment_bohr_magnetons": 184.77, "start_made_by": "relaxation in the learned potential PET-OMat", "start_angstrom": {"symbols": ["Co", "Co", "Co", "Co", "Co", "Co", "Co", "Co", "Co", "Co", "Co", "Co", "Co", "Co", "Co", "Co", "Co", "Co", "Co", "Co", "Co", "Co", "Co", "Co", "Co", "Co", "Co", "Co", "Co", "Co", "Co", "Co", "Co", "Co", "Co", "Co", "Co", "Co", "Co", "Co", "Co", "Co", "Co", "Co", "Co", "Co", "Co", "Co", "Co", "Co", "Co", "Co", "Co", "Co", "Co", "Co", "Co", "Co", "Co", "Co", "Co", "Co", "Co", "Co", "Co", "Co", "Co", "Co", "Co", "Co", "Co", "Co", "Co", "Co", "Co", "Co", "Co", "Co", "Co", "Co", "Co", "Bi", "Co", "Co", "Co", "Co", "Co", "Co", "Co", "Co", "Co", "Co", "Co", "Co", "Co", "Co"], "cell": [[3.5138, 5.555806, 0.0], [-7.0276, 5.555806, 0.0], [0.0, 1.111161, 18.178242]], "positions": [[-2.611391, 10.783492, 14.210561], [-0.897227, 6.918787, 14.612807], [-2.630093, 8.606683, 15.157672], [-4.420181, 4.698625, 15.752632], [-6.137285, 6.414066, 16.336782], [-0.886102, 8.053632, 16.822093], [-2.636036, 9.723009, 17.409782], [-4.395787, 5.841944, 17.950605], [-2.636593, 6.409526, 0.346984], [-0.880623, 8.075581, 0.879737], [-2.637124, 9.750731, 1.448492], [-0.87755, 5.838504, 1.939017], [-2.636903, 7.56634, 2.550676], [-0.879539, 9.196512, 3.094687], [-6.151689, 5.328382, 3.636018], [-0.878237, 7.01334, 4.009594], [-2.649649, 7.446554, 13.095524], [-0.878489, 9.195308, 13.092689], [-2.61178, 10.792372, 11.982031], [-0.896581, 6.929565, 11.573447], [-2.629654, 8.612093, 11.035141], [-4.420582, 4.699504, 10.450375], [-2.645259, 6.430882, 9.840839], [-0.887337, 8.063564, 9.365243], [-2.635049, 9.731012, 8.767678], [-4.394602, 5.82647, 8.278118], [-2.635189, 7.558064, 7.64849], [-0.878752, 9.184943, 7.121349], [-6.152867, 5.317285, 6.587649], [-0.870977, 7.001493, 6.205602], [-2.636836, 8.585714, 5.112193], [-4.395208, 4.832938, 5.109571], [0.978587, 5.290013, 14.242163], [-4.397191, 6.955368, 14.636551], [0.946814, 3.063226, 15.211588], [-4.351649, 10.255857, 15.738261], [0.877351, 6.416807, 16.341849], [-4.389348, 8.06277, 16.834845], [0.885538, 4.180994, 17.398097], [2.640392, 5.849787, 17.937974], [-6.151889, 6.417642, 0.33214], [-4.393065, 8.082385, 0.881668], [0.879137, 4.195927, 1.445323], [-4.395611, 5.839357, 1.938736], [0.875998, 2.010466, 2.548139], [-4.393896, 9.196914, 3.095177], [0.87705, 5.32766, 3.634333], [-4.394299, 7.014121, 4.010712], [-6.1204, 7.357969, 13.094288], [-4.39379, 9.222307, 13.092729], [0.977522, 5.298558, 11.948813], [-4.396514, 6.965045, 11.548547], [0.944897, 3.06941, 10.980636], [-4.350907, 10.255596, 10.464268], [-6.136757, 6.423812, 9.850605], [-4.387938, 8.073126, 9.351916], [0.884909, 4.188687, 8.78017], [2.640662, 5.834561, 8.293204], [0.874427, 2.009113, 7.669936], [-4.393487, 9.190746, 7.121231], [0.879221, 5.317369, 6.591133], [-4.399866, 7.005165, 6.207666], [0.877352, 3.030468, 5.11148], [2.632686, 4.834598, 5.10871], [-2.757737, 5.30383, 14.234517], [2.661803, 6.880717, 14.673159], [-2.711356, 3.04778, 15.203658], [-0.889215, 4.755227, 15.785464], [-2.646235, 6.420203, 16.345527], [-0.87567, 2.520751, 16.80358], [-2.643765, 4.17561, 17.400685], [-0.881925, 5.840504, 17.944113], [0.880473, 6.415599, 0.332556], [-0.878798, 2.523263, 0.871624], [-2.636922, 4.192166, 1.448988], [2.634626, 5.839145, 1.935989], [0.878917, 7.564548, 2.547732], [-0.87876, 3.640848, 3.091546], [-2.63621, 5.327741, 3.636606], [-0.879359, 1.45891, 4.012031], [0.857286, 7.372125, 13.094898], [-0.885003, 3.820493, 13.095842], [-2.754101, 5.312842, 11.955046], [2.660669, 6.891224, 11.511074], [-2.70898, 3.054135, 10.988522], [-0.888853, 4.754737, 10.42019], [0.875768, 6.426782, 9.845719], [-0.876067, 2.530998, 9.383874], [-2.643002, 4.184136, 8.776783], [-0.882911, 5.82555, 8.283636], [0.880615, 7.563127, 7.66936], [-0.878926, 3.632949, 7.130331], [-2.636978, 5.315796, 6.583384], [-0.879431, 1.447998, 6.210939], [-2.636297, 3.030752, 5.110122], [-0.87744, 4.829576, 5.111052]]}, "relaxed_by_dft_angstrom": {"symbols": ["Co", "Co", "Co", "Co", "Co", "Co", "Co", "Co", "Co", "Co", "Co", "Co", "Co", "Co", "Co", "Co", "Co", "Co", "Co", "Co", "Co", "Co", "Co", "Co", "Co", "Co", "Co", "Co", "Co", "Co", "Co", "Co", "Co", "Co", "Co", "Co", "Co", "Co", "Co", "Co", "Co", "Co", "Co", "Co", "Co", "Co", "Co", "Co", "Co", "Co", "Co", "Co", "Co", "Co", "Co", "Co", "Co", "Co", "Co", "Co", "Co", "Co", "Co", "Co", "Co", "Co", "Co", "Co", "Co", "Co", "Co", "Co", "Co", "Co", "Co", "Co", "Co", "Co", "Co", "Co", "Co", "Bi", "Co", "Co", "Co", "Co", "Co", "Co", "Co", "Co", "Co", "Co", "Co", "Co", "Co", "Co"], "cell": [[3.5138, 5.555806, 0.0], [-7.0276, 5.555806, 0.0], [0.0, 1.111161, 18.178242]], "positions": [[-2.591638, 10.789033, 14.219332], [-0.911616, 6.935807, 14.622794], [-2.630293, 8.613786, 15.159145], [-4.416932, 4.690235, 15.753791], [-6.136103, 6.416557, 16.338402], [-0.889371, 8.051352, 16.831391], [-2.634069, 9.72487, 17.416445], [-4.394454, 5.843481, 17.950542], [-2.636027, 6.40976, 0.347189], [-0.878928, 8.076555, 0.883015], [-2.63756, 9.751821, 1.451103], [-0.876643, 5.837276, 1.937162], [-2.635524, 7.565385, 2.554354], [-0.881462, 9.197005, 3.099112], [-6.152674, 5.329475, 3.636563], [-0.877837, 7.013229, 4.011179], [-2.67022, 7.443365, 13.095747], [-0.915754, 9.197168, 13.092067], [-2.590133, 10.79569, 11.971606], [-0.912307, 6.941184, 11.566861], [-2.629366, 8.615967, 11.032884], [-4.418561, 4.687496, 10.44369], [-2.644614, 6.42528, 9.841886], [-0.889711, 8.059925, 9.354818], [-2.633103, 9.730725, 8.758999], [-4.3933, 5.829385, 8.276542], [-2.633551, 7.555275, 7.645471], [-0.876037, 9.189068, 7.116102], [-6.154367, 5.315925, 6.589536], [-0.866825, 7.006823, 6.208442], [-2.636976, 8.58815, 5.109191], [-4.395863, 4.8411, 5.108687], [0.98485, 5.273151, 14.246682], [-4.388719, 6.980569, 14.658659], [0.944451, 3.069008, 15.206203], [-4.347246, 10.261847, 15.730479], [0.877399, 6.414202, 16.326016], [-4.385046, 8.072044, 16.850825], [0.88602, 4.184328, 17.396923], [2.640186, 5.850216, 17.934659], [-6.151988, 6.419436, 0.333288], [-4.393851, 8.083805, 0.886918], [0.878602, 4.193631, 1.44549], [-4.395775, 5.839617, 1.940261], [0.875087, 2.011274, 2.553047], [-4.392801, 9.197627, 3.099593], [0.877564, 5.323945, 3.630491], [-4.393616, 7.016853, 4.010624], [-6.067849, 7.339562, 13.094148], [-4.346744, 9.26131, 13.091987], [0.983588, 5.278014, 11.942203], [-4.387404, 6.987512, 11.528747], [0.943708, 3.070732, 10.982461], [-4.344391, 10.258846, 10.470235], [-6.13596, 6.423231, 9.849207], [-4.385073, 8.079838, 9.336306], [0.883104, 4.189513, 8.782082], [2.638584, 5.833286, 8.296875], [0.871483, 2.008713, 7.669971], [-4.397107, 9.192126, 7.116737], [0.878996, 5.313679, 6.595524], [-4.403416, 7.010057, 6.208744], [0.874693, 3.031734, 5.109295], [2.630729, 4.838869, 5.108867], [-2.777188, 5.296464, 14.236017], [2.666355, 6.904019, 14.644101], [-2.705454, 3.047169, 15.195805], [-0.893384, 4.748388, 15.763576], [-2.646704, 6.416558, 16.343352], [-0.875655, 2.51686, 16.812903], [-2.644506, 4.174037, 17.401937], [-0.881943, 5.838613, 17.93992], [0.879687, 6.411532, 0.328275], [-0.878845, 2.524366, 0.871716], [-2.636642, 4.191117, 1.449565], [2.633461, 5.839305, 1.935302], [0.878485, 7.564404, 2.550247], [-0.879194, 3.640854, 3.096307], [-2.635141, 5.325102, 3.633536], [-0.882196, 1.459035, 4.01269], [0.814678, 7.334862, 13.094522], [-0.892063, 3.76776, 13.094128], [-2.777309, 5.302634, 11.95204], [2.666125, 6.907078, 11.545527], [-2.706705, 3.049328, 10.991696], [-0.89602, 4.746726, 10.435369], [0.87424, 6.419543, 9.861311], [-0.877229, 2.522914, 9.376833], [-2.64396, 4.18277, 8.773482], [-0.882387, 5.823304, 8.285746], [0.879856, 7.55899, 7.675755], [-0.88088, 3.634842, 7.130425], [-2.6348, 5.317188, 6.582711], [-0.883491, 1.451279, 6.212857], [-2.635639, 3.034262, 5.108761], [-0.87481, 4.834766, 5.111505]]}}, {"cell": "Σ5(310) tilt boundary with one Bi", "site": "interstitial, 14 neighbours at 2.65–2.95 Å and the next at 3.42", "energy_from_the_grain_eV": -1.377, "dft_version": "0.2.0", "k_mesh": [5, 4, 2], "energy_eV": -505027.80039181624, "stress_GPa": [[-4.2758, 0.0962, -0.0226], [0.0962, -3.576, -0.0654], [-0.0226, -0.0654, -4.0093]], "total_site_moment_bohr_magnetons": 186.11, "start_made_by": "relaxation in the learned potential PET-OMat", "start_angstrom": {"symbols": ["Co", "Co", "Co", "Co", "Co", "Co", "Co", "Co", "Co", "Co", "Co", "Co", "Co", "Co", "Co", "Co", "Co", "Co", "Co", "Co", "Co", "Co", "Co", "Co", "Co", "Co", "Co", "Co", "Co", "Co", "Co", "Co", "Co", "Co", "Co", "Co", "Co", "Co", "Co", "Co", "Co", "Co", "Co", "Co", "Co", "Co", "Co", "Co", "Co", "Co", "Co", "Co", "Co", "Co", "Co", "Co", "Co", "Co", "Co", "Co", "Co", "Co", "Co", "Co", "Co", "Co", "Co", "Co", "Co", "Co", "Co", "Co", "Co", "Co", "Co", "Co", "Co", "Co", "Co", "Co", "Co", "Co", "Co", "Co", "Co", "Co", "Co", "Co", "Co", "Co", "Co", "Co", "Co", "Co", "Co", "Co", "Bi"], "cell": [[3.5138, 5.555806, 0.0], [-7.0276, 5.555806, 0.0], [0.0, 1.111161, 18.178242]], "positions": [[-2.831322, 10.861567, 14.245573], [-0.859908, 7.021146, 14.864156], [-2.729534, 8.607938, 15.227079], [-4.462319, 4.759417, 15.835877], [-6.137013, 6.457999, 16.376395], [-0.869828, 8.138783, 16.919487], [-2.624283, 9.758135, 17.471298], [-4.38915, 5.870147, 17.982525], [-2.627506, 6.451738, 0.373329], [-0.849819, 8.131032, 0.911185], [-2.623596, 9.798435, 1.479594], [-0.858308, 5.886958, 1.933739], [-2.618962, 7.619086, 2.555304], [-0.861891, 9.247019, 3.102553], [-6.135547, 5.385451, 3.652592], [-0.86831, 7.064105, 4.011391], [-2.659522, 5.273767, 14.330305], [-2.598725, 7.412108, 13.086412], [-2.827281, 10.873773, 11.940988], [-0.858953, 7.032117, 11.314555], [-2.726285, 8.615021, 10.957591], [-4.468179, 4.761576, 10.363458], [-2.649789, 6.457178, 9.788595], [-0.871566, 8.154356, 9.2606], [-2.626308, 9.771242, 8.693833], [-4.391674, 5.852649, 8.234569], [-2.625736, 7.605111, 7.615985], [-0.851137, 9.236212, 7.075208], [-6.136821, 5.36898, 6.535771], [-0.85524, 7.042144, 6.206325], [-2.619754, 8.642423, 5.101359], [-4.360495, 4.895383, 5.092141], [1.19876, 5.235563, 14.2338], [-4.404698, 6.91569, 14.632343], [0.955337, 3.078994, 15.177471], [-4.348901, 10.290144, 15.92171], [0.923612, 6.448442, 16.379761], [-4.386511, 8.073909, 16.865176], [0.877596, 4.209254, 17.42563], [2.653424, 5.903358, 18.001902], [-6.138495, 6.453648, 0.370291], [-4.38983, 8.12091, 0.900096], [0.889197, 4.245349, 1.45873], [-4.382747, 5.882785, 1.95736], [0.893239, 2.063876, 2.557757], [-4.381634, 9.251204, 3.098869], [0.884357, 5.385847, 3.63674], [-4.373351, 7.073104, 4.001358], [-6.133699, 7.41434, 13.093762], [-4.35155, 9.111877, 13.087761], [1.202436, 5.247499, 11.952865], [-4.405376, 6.927909, 11.547886], [0.957454, 3.086536, 11.010706], [-4.344944, 10.289449, 10.277507], [-6.13831, 6.470608, 9.803132], [-4.387613, 8.082953, 9.314926], [0.885447, 4.222035, 8.745484], [2.656314, 5.892347, 8.214825], [0.887578, 2.050692, 7.620693], [-4.389484, 9.233461, 7.091631], [0.884426, 5.372165, 6.571257], [-4.379862, 7.054078, 6.185008], [0.891236, 3.084227, 5.097728], [2.635503, 4.890603, 5.097717], [-0.765268, 5.63364, 13.090183], [2.659627, 7.035054, 14.703294], [-2.573266, 3.076833, 15.236864], [-0.768414, 4.743287, 15.6535], [-2.646986, 6.442173, 16.390919], [-0.848415, 2.572294, 16.85268], [-2.599161, 4.225942, 17.392725], [-0.855755, 5.880172, 17.932735], [0.904019, 6.466846, 0.353434], [-0.866794, 2.573232, 0.898405], [-2.614342, 4.239156, 1.452633], [2.648542, 5.891148, 1.965514], [0.889947, 7.619639, 2.562063], [-0.862833, 3.695329, 3.09326], [-2.613221, 5.3813, 3.622948], [-0.864004, 1.518715, 4.000297], [0.871226, 7.365766, 13.090405], [-0.875056, 3.448687, 13.091935], [-2.661014, 5.306336, 11.84842], [2.660974, 7.04893, 11.478016], [-2.574632, 3.086962, 10.94889], [-0.763765, 4.745915, 10.541603], [0.928428, 6.463387, 9.801856], [-0.845155, 2.58964, 9.3293], [-2.603462, 4.236349, 8.778576], [-0.855057, 5.867669, 8.298535], [0.904335, 7.618382, 7.643955], [-0.865198, 3.688858, 7.103726], [-2.611525, 5.364167, 6.580856], [-0.869585, 1.51313, 6.17583], [-2.620809, 3.081392, 5.096937], [-0.868508, 4.883118, 5.098512], [-4.43969, 3.804415, 13.095753]]}, "relaxed_by_dft_angstrom": {"symbols": ["Co", "Co", "Co", "Co", "Co", "Co", "Co", "Co", "Co", "Co", "Co", "Co", "Co", "Co", "Co", "Co", "Co", "Co", "Co", "Co", "Co", "Co", "Co", "Co", "Co", "Co", "Co", "Co", "Co", "Co", "Co", "Co", "Co", "Co", "Co", "Co", "Co", "Co", "Co", "Co", "Co", "Co", "Co", "Co", "Co", "Co", "Co", "Co", "Co", "Co", "Co", "Co", "Co", "Co", "Co", "Co", "Co", "Co", "Co", "Co", "Co", "Co", "Co", "Co", "Co", "Co", "Co", "Co", "Co", "Co", "Co", "Co", "Co", "Co", "Co", "Co", "Co", "Co", "Co", "Co", "Co", "Co", "Co", "Co", "Co", "Co", "Co", "Co", "Co", "Co", "Co", "Co", "Co", "Co", "Co", "Co", "Bi"], "cell": [[3.5138, 5.555806, 0.0], [-7.0276, 5.555806, 0.0], [0.0, 1.111161, 18.178242]], "positions": [[-2.8301, 10.872289, 14.253205], [-0.850038, 7.04628, 14.829614], [-2.723333, 8.619796, 15.211809], [-4.468629, 4.757684, 15.81496], [-6.143703, 6.457569, 16.379945], [-0.871899, 8.136614, 16.909177], [-2.62849, 9.756935, 17.467451], [-4.388122, 5.875708, 17.973634], [-2.626593, 6.45155, 0.36831], [-0.849631, 8.134872, 0.907054], [-2.621155, 9.800499, 1.476624], [-0.858169, 5.88883, 1.935392], [-2.615598, 7.622958, 2.558877], [-0.861, 9.251421, 3.108593], [-6.133752, 5.385855, 3.646694], [-0.867928, 7.068313, 4.013177], [-2.646669, 5.248809, 14.36322], [-2.658841, 7.29662, 13.089244], [-2.830579, 10.877329, 11.932577], [-0.853479, 7.049786, 11.345154], [-2.724644, 8.618371, 10.968987], [-4.480423, 4.75375, 10.377595], [-2.646604, 6.468336, 9.803319], [-0.87535, 8.145592, 9.266906], [-2.62993, 9.765938, 8.694867], [-4.389288, 5.854496, 8.241275], [-2.624663, 7.60197, 7.616262], [-0.848486, 9.241833, 7.078608], [-6.135586, 5.366304, 6.543995], [-0.852245, 7.050108, 6.208897], [-2.615075, 8.647537, 5.101706], [-4.358131, 4.910068, 5.094689], [1.162781, 5.23522, 14.256279], [-4.411605, 6.947322, 14.661449], [0.95566, 3.081765, 15.185378], [-4.349316, 10.291762, 15.887945], [0.92592, 6.44937, 16.369081], [-4.388217, 8.078359, 16.877821], [0.888482, 4.212123, 17.434901], [2.652958, 5.904123, 17.99774], [-6.137248, 6.458525, 0.372279], [-4.385942, 8.124529, 0.907545], [0.889577, 4.24873, 1.460614], [-4.379345, 5.884484, 1.955107], [0.893569, 2.067416, 2.567969], [-4.380555, 9.256701, 3.107079], [0.884123, 5.387437, 3.635316], [-4.369005, 7.078981, 4.002275], [-6.10921, 7.41019, 13.092339], [-4.353075, 9.130414, 13.090424], [1.172849, 5.242561, 11.931149], [-4.414061, 6.949066, 11.523523], [0.962507, 3.084688, 10.999713], [-4.344436, 10.285971, 10.304577], [-6.14266, 6.465712, 9.799256], [-4.388793, 8.082559, 9.297619], [0.893341, 4.219052, 8.737412], [2.654563, 5.890901, 8.216522], [0.887485, 2.048338, 7.616816], [-4.388287, 9.237147, 7.083035], [0.884044, 5.370381, 6.57549], [-4.380554, 7.06216, 6.189719], [0.89181, 3.091647, 5.092308], [2.635515, 4.905553, 5.09829], [-0.788856, 5.584028, 13.087344], [2.673263, 7.063722, 14.705006], [-2.578242, 3.073204, 15.239989], [-0.763449, 4.744699, 15.667205], [-2.639195, 6.459215, 16.372467], [-0.843706, 2.576138, 16.873803], [-2.602795, 4.234703, 17.389801], [-0.853514, 5.889289, 17.929039], [0.903465, 6.471578, 0.347993], [-0.866676, 2.581806, 0.896449], [-2.61495, 4.240132, 1.449385], [2.646956, 5.895206, 1.962123], [0.889835, 7.623624, 2.564115], [-0.863099, 3.697937, 3.09983], [-2.611993, 5.378743, 3.620086], [-0.86687, 1.523327, 4.001368], [0.911991, 7.34024, 13.087936], [-0.851263, 3.369283, 13.087749], [-2.649871, 5.251633, 11.811164], [2.678102, 7.072808, 11.474547], [-2.581721, 3.072354, 10.941053], [-0.755443, 4.739174, 10.529974], [0.930989, 6.455489, 9.813612], [-0.841855, 2.586378, 9.308142], [-2.606482, 4.241252, 8.787679], [-0.854455, 5.873197, 8.306523], [0.902444, 7.619667, 7.653569], [-0.869077, 3.696454, 7.104098], [-2.610759, 5.360365, 6.588149], [-0.874591, 1.523448, 6.18036], [-2.62617, 3.087423, 5.095086], [-0.86874, 4.889331, 5.100414], [-4.458684, 3.80066, 13.091371]]}}, {"cell": "Σ5(310) tilt boundary with one Bi", "site": "in place of one Co, 0.2 Å from site 3, with like sites only 2.21 Å apart, 10 neighbours at 2.43–2.77 Å and the next at 3.26", "energy_from_the_grain_eV": -0.89, "dft_version": "0.2.0", "k_mesh": [5, 4, 2], "energy_eV": -499895.89643563575, "stress_GPa": [[-2.309, 0.0745, -0.1007], [0.0745, -1.5839, 0.2358], [-0.1007, 0.2358, -2.6874]], "total_site_moment_bohr_magnetons": 184.32, "start_made_by": "relaxation in the learned potential PET-OMat", "start_angstrom": {"symbols": ["Co", "Co", "Co", "Co", "Co", "Co", "Co", "Co", "Co", "Co", "Co", "Co", "Co", "Co", "Co", "Co", "Co", "Co", "Co", "Co", "Co", "Co", "Co", "Co", "Co", "Co", "Co", "Co", "Co", "Co", "Co", "Co", "Co", "Co", "Co", "Co", "Co", "Co", "Co", "Co", "Co", "Co", "Co", "Co", "Co", "Co", "Co", "Co", "Co", "Co", "Co", "Co", "Co", "Co", "Co", "Co", "Co", "Co", "Co", "Co", "Co", "Co", "Co", "Co", "Bi", "Co", "Co", "Co", "Co", "Co", "Co", "Co", "Co", "Co", "Co", "Co", "Co", "Co", "Co", "Co", "Co", "Co", "Co", "Co", "Co", "Co", "Co", "Co", "Co", "Co", "Co", "Co", "Co", "Co", "Co", "Co"], "cell": [[3.5138, 5.555806, 0.0], [-7.0276, 5.555806, 0.0], [0.0, 1.111161, 18.178242]], "positions": [[-2.569904, 10.785081, 14.211827], [-0.83745, 7.034306, 14.646312], [-2.628052, 8.608196, 15.144378], [-4.464004, 4.680618, 15.875213], [-6.171234, 6.39937, 16.335357], [-0.877112, 8.040696, 16.860026], [-2.661316, 9.707849, 17.407343], [-4.408876, 5.843277, 17.968659], [-2.643849, 6.402036, 0.359944], [-0.88408, 8.075015, 0.890496], [-2.638404, 9.73613, 1.46729], [-0.874618, 5.84143, 1.953228], [-2.631404, 7.566264, 2.575513], [-0.874562, 9.195027, 3.107868], [-6.150735, 5.326092, 3.646885], [-0.868369, 7.015123, 4.020106], [-2.710316, 7.45389, 13.045182], [-1.018382, 9.121016, 12.894814], [-2.639257, 10.818661, 11.976424], [-0.879863, 6.967697, 11.538679], [-2.662428, 8.629662, 11.002706], [-4.464983, 4.696521, 10.435813], [-2.633788, 6.504484, 9.754313], [-0.868103, 8.093752, 9.355366], [-2.658322, 9.745435, 8.764214], [-4.413399, 5.844909, 8.278884], [-2.63692, 7.603053, 7.611086], [-0.863828, 9.211483, 7.134354], [-6.158785, 5.322499, 6.584722], [-0.860707, 7.024154, 6.212116], [-2.637023, 8.592788, 5.109271], [-4.390061, 4.840505, 5.118012], [0.82738, 5.265711, 14.214007], [-4.448247, 7.036836, 14.710591], [0.837165, 3.062351, 15.130857], [-4.394341, 10.230828, 15.66708], [0.90871, 6.370873, 16.356238], [-4.40889, 8.067695, 16.854363], [0.896561, 4.147619, 17.414409], [2.641842, 5.81127, 17.957133], [-6.146984, 6.396047, 0.361687], [-4.393342, 8.063535, 0.919503], [0.883558, 4.186708, 1.461221], [-4.394311, 5.829652, 1.961976], [0.872876, 2.006015, 2.563604], [-4.395328, 9.194824, 3.110185], [0.874407, 5.327888, 3.641066], [-4.395667, 7.014574, 4.017918], [-6.068603, 7.385453, 13.075313], [-4.413657, 9.280611, 13.107066], [0.881409, 5.303233, 11.992084], [-4.40744, 6.964916, 11.474222], [0.88714, 3.085096, 11.030361], [-4.402001, 10.266525, 10.495915], [-6.174346, 6.434964, 9.851811], [-4.414675, 8.098114, 9.329063], [0.882421, 4.198422, 8.775021], [2.627752, 5.836899, 8.290112], [0.862869, 2.016576, 7.664928], [-4.412073, 9.201875, 7.106787], [0.876626, 5.336638, 6.585293], [-4.410322, 7.012421, 6.209814], [0.87566, 3.038142, 5.116109], [2.62986, 4.847385, 5.10936], [-2.648649, 5.117779, 14.087162], [2.661277, 6.878231, 14.548613], [-2.581983, 2.900717, 15.315557], [-0.806699, 4.706643, 15.868455], [-2.638627, 6.4471, 16.416667], [-0.84684, 2.479809, 16.846127], [-2.627667, 4.175742, 17.434036], [-0.864922, 5.838436, 17.979576], [0.890356, 6.407291, 0.345131], [-0.869938, 2.515357, 0.888555], [-2.635201, 4.191332, 1.463817], [2.635349, 5.828502, 1.947209], [0.880461, 7.563532, 2.549276], [-0.879146, 3.643854, 3.104505], [-2.632544, 5.330824, 3.646332], [-0.884568, 1.461808, 4.016908], [0.87532, 7.479561, 13.098994], [-0.71524, 3.552588, 12.951004], [-2.649256, 5.310895, 11.679423], [2.645111, 6.947843, 11.58014], [-2.623668, 3.058671, 11.040821], [-0.810111, 4.710448, 10.456921], [0.892711, 6.44474, 9.863568], [-0.873619, 2.534291, 9.376485], [-2.626687, 4.215722, 8.804605], [-0.859294, 5.851009, 8.280579], [0.886789, 7.587121, 7.680488], [-0.88214, 3.651248, 7.13898], [-2.632871, 5.339462, 6.600887], [-0.885825, 1.46203, 6.212786], [-2.635761, 3.043061, 5.120006], [-0.88102, 4.840445, 5.120419]]}, "relaxed_by_dft_angstrom": {"symbols": ["Co", "Co", "Co", "Co", "Co", "Co", "Co", "Co", "Co", "Co", "Co", "Co", "Co", "Co", "Co", "Co", "Co", "Co", "Co", "Co", "Co", "Co", "Co", "Co", "Co", "Co", "Co", "Co", "Co", "Co", "Co", "Co", "Co", "Co", "Co", "Co", "Co", "Co", "Co", "Co", "Co", "Co", "Co", "Co", "Co", "Co", "Co", "Co", "Co", "Co", "Co", "Co", "Co", "Co", "Co", "Co", "Co", "Co", "Co", "Co", "Co", "Co", "Co", "Co", "Bi", "Co", "Co", "Co", "Co", "Co", "Co", "Co", "Co", "Co", "Co", "Co", "Co", "Co", "Co", "Co", "Co", "Co", "Co", "Co", "Co", "Co", "Co", "Co", "Co", "Co", "Co", "Co", "Co", "Co", "Co", "Co"], "cell": [[3.5138, 5.555806, 0.0], [-7.0276, 5.555806, 0.0], [0.0, 1.111161, 18.178242]], "positions": [[-2.562438, 10.779774, 14.221167], [-0.854564, 7.052303, 14.655036], [-2.639836, 8.612464, 15.143559], [-4.451671, 4.673002, 15.855224], [-6.167666, 6.403309, 16.34089], [-0.875004, 8.035047, 16.878121], [-2.658001, 9.703937, 17.409783], [-4.408313, 5.837596, 17.963633], [-2.645019, 6.40086, 0.356496], [-0.883783, 8.075145, 0.892307], [-2.63773, 9.734028, 1.467971], [-0.875113, 5.838692, 1.951298], [-2.634002, 7.560546, 2.571357], [-0.87982, 9.195769, 3.113572], [-6.147532, 5.322947, 3.646757], [-0.875053, 7.016882, 4.020452], [-2.75393, 7.450738, 13.042741], [-1.074565, 9.077376, 12.897909], [-2.669085, 10.809182, 11.973933], [-0.882057, 6.990347, 11.561369], [-2.704075, 8.616269, 10.999321], [-4.498254, 4.666052, 10.44645], [-2.633354, 6.516919, 9.747342], [-0.874961, 8.090025, 9.349485], [-2.668477, 9.73905, 8.757829], [-4.414819, 5.837321, 8.287612], [-2.636589, 7.603097, 7.602258], [-0.860203, 9.215544, 7.13876], [-6.159174, 5.318572, 6.586133], [-0.851931, 7.030858, 6.213715], [-2.637196, 8.59209, 5.102622], [-4.386099, 4.842532, 5.122253], [0.825718, 5.299551, 14.219811], [-4.433379, 7.033691, 14.737565], [0.855163, 3.072939, 15.136214], [-4.393013, 10.239264, 15.675333], [0.907648, 6.373283, 16.364719], [-4.41533, 8.075649, 16.869551], [0.893349, 4.150347, 17.418905], [2.64478, 5.814954, 17.954997], [-6.145882, 6.396443, 0.363451], [-4.394085, 8.068684, 0.920942], [0.884463, 4.183229, 1.463254], [-4.395125, 5.829578, 1.958242], [0.878471, 2.003692, 2.57452], [-4.392275, 9.193632, 3.116745], [0.873017, 5.32497, 3.637399], [-4.38924, 7.012628, 4.021974], [-6.036453, 7.356914, 13.082961], [-4.433075, 9.292237, 13.112005], [0.911871, 5.330677, 11.993873], [-4.423086, 6.960828, 11.460153], [0.91466, 3.086899, 11.030944], [-4.406291, 10.27958, 10.465408], [-6.179975, 6.430691, 9.840835], [-4.424458, 8.093447, 9.310405], [0.884737, 4.199409, 8.765819], [2.624933, 5.84487, 8.278047], [0.856446, 2.013963, 7.654976], [-4.416783, 9.202083, 7.094315], [0.87413, 5.338426, 6.585774], [-4.415076, 7.010894, 6.213698], [0.871056, 3.041795, 5.108371], [2.627015, 4.857999, 5.107938], [-2.641909, 5.083467, 14.044365], [2.667755, 6.885436, 14.557365], [-2.583035, 2.899567, 15.321504], [-0.814686, 4.716601, 15.847877], [-2.636311, 6.433661, 16.396926], [-0.841707, 2.483281, 16.852902], [-2.625542, 4.172717, 17.445678], [-0.866642, 5.833423, 17.978311], [0.891789, 6.402924, 0.348256], [-0.867495, 2.51457, 0.895377], [-2.636115, 4.188428, 1.461253], [2.637724, 5.824927, 1.951445], [0.877768, 7.564961, 2.560082], [-0.876835, 3.643823, 3.110952], [-2.633795, 5.32263, 3.640424], [-0.885651, 1.46366, 4.012387], [0.884586, 7.522473, 13.102331], [-0.614215, 3.523603, 12.982685], [-2.664418, 5.276262, 11.617348], [2.659001, 6.971827, 11.587129], [-2.623324, 3.042409, 11.035199], [-0.783634, 4.718583, 10.47727], [0.898406, 6.450178, 9.86496], [-0.860177, 2.541534, 9.375256], [-2.624429, 4.220654, 8.817457], [-0.855785, 5.849622, 8.286269], [0.889388, 7.595168, 7.687323], [-0.885408, 3.657858, 7.138436], [-2.629697, 5.340851, 6.608824], [-0.893821, 1.471473, 6.206953], [-2.632106, 3.047369, 5.115738], [-0.882325, 4.847342, 5.120741]]}}, {"cell": "clean Σ5(100) twist boundary", "dft_version": "0.2.0", "k_mesh": [4, 4, 2], "energy_eV": -513145.8008726877, "stress_GPa": [[2.1205, -0.0032, 0.052], [-0.0032, 2.1253, -0.1039], [0.052, -0.1039, 0.7762]], "total_site_moment_bohr_magnetons": 195.7, "start_made_by": "relaxation in the learned potential PET-OMat", "start_angstrom": {"symbols": ["Co", "Co", "Co", "Co", "Co", "Co", "Co", "Co", "Co", "Co", "Co", "Co", "Co", "Co", "Co", "Co", "Co", "Co", "Co", "Co", "Co", "Co", "Co", "Co", "Co", "Co", "Co", "Co", "Co", "Co", "Co", "Co", "Co", "Co", "Co", "Co", "Co", "Co", "Co", "Co", "Co", "Co", "Co", "Co", "Co", "Co", "Co", "Co", "Co", "Co", "Co", "Co", "Co", "Co", "Co", "Co", "Co", "Co", "Co", "Co", "Co", "Co", "Co", "Co", "Co", "Co", "Co", "Co", "Co", "Co", "Co", "Co", "Co", "Co", "Co", "Co", "Co", "Co", "Co", "Co", "Co", "Co", "Co", "Co", "Co", "Co", "Co", "Co", "Co", "Co", "Co", "Co", "Co", "Co", "Co", "Co", "Co", "Co", "Co", "Co"], "cell": [[7.453895, -2.484632, 0.0], [2.484632, 7.453895, 0.0], [0.041411, -0.082821, 18.012229]], "positions": [[7.555285, 2.411191, 14.566749], [2.457577, 2.412761, 14.564645], [2.53662, 4.83325, 14.547994], [4.999454, 2.428413, 14.39701], [7.508661, -0.006897, 14.579157], [8.761604, 3.664341, 16.238944], [3.777966, 3.635213, 16.248772], [6.243269, 1.19243, 16.242713], [1.264661, 1.160509, 16.253542], [1.291151, 3.660859, 16.351185], [2.486001, 7.464932, 0.010518], [7.440442, 0.000803, 0.009139], [7.444361, 2.511895, 0.010707], [2.500426, 2.479785, 0.010321], [2.503322, 4.995065, 0.011922], [1.223394, 1.243916, 1.786878], [1.245772, 3.738006, 1.681547], [8.720062, 3.747938, 1.788441], [3.739682, 3.717143, 1.787354], [6.204811, 1.275381, 1.787699], [2.422438, 2.496818, 3.469056], [2.486878, 4.914631, 3.468794], [2.488417, 7.46432, 3.637353], [7.458682, 0.075435, 3.467399], [7.521989, 2.493816, 3.467871], [2.769241, 5.7717, 12.472725], [7.165768, -0.792041, 12.474829], [6.664953, 2.788164, 12.49148], [8.703415, 1.23207, 12.642464], [3.291428, 2.215989, 12.460317], [6.980185, 1.015601, 10.80053], [1.482067, 2.015431, 10.790702], [8.460918, 2.968712, 10.796761], [2.963584, 3.974241, 10.785932], [7.464391, -2.47404, 10.688289], [8.698516, 1.25148, 9.016727], [3.215246, 2.239615, 9.018106], [2.741839, 5.705359, 9.016538], [7.203685, -0.715155, 9.016925], [6.733015, 2.747258, 9.015323], [2.964139, 3.974005, 7.240367], [4.972838, 2.495453, 7.345698], [6.980726, 1.01503, 7.238804], [1.48323, 2.018467, 7.239891], [8.462793, 2.970995, 7.239546], [7.170519, -0.787765, 5.558189], [6.658802, 2.782363, 5.558451], [8.699477, 1.253781, 5.389892], [3.285895, 2.209428, 5.559846], [2.773953, 5.778308, 5.559375], [2.586021, -0.073441, 14.566749], [7.426841, 4.897393, 14.564645], [5.021252, -0.136013, 14.547994], [2.514822, 7.397676, 14.39701], [5.024029, 4.962367, 14.579157], [3.792341, 1.17971, 16.238944], [6.262598, -1.33405, 16.248772], [3.758637, 6.161694, 16.242713], [6.233924, 3.645141, 16.253542], [6.260415, 6.145491, 16.351185], [4.970633, 2.495669, 0.010518], [4.95581, 4.970066, 0.009139], [2.475097, 0.027263, 0.010707], [7.469689, 4.964416, 0.010321], [4.987954, 0.025801, 0.011922], [6.192657, 3.728548, 1.786878], [6.215035, 6.222638, 1.681547], [3.750799, 1.263307, 1.788441], [6.224313, -1.25212, 1.787354], [3.720179, 6.244645, 1.787699], [7.391701, 4.98145, 3.469056], [4.97151, -0.054632, 3.468794], [4.973049, 2.495057, 3.637353], [4.97405, 5.044698, 3.467399], [2.552725, 0.009185, 3.467871], [5.253872, 0.802436, 12.472725], [4.681136, 4.177223, 12.474829], [1.69569, 0.303532, 12.49148], [3.734152, -1.252562, 12.642464], [8.260691, 4.700621, 12.460317], [4.495553, 5.984865, 10.80053], [6.451331, 4.500063, 10.790702], [3.491655, 0.48408, 10.796761], [5.448216, -0.995022, 10.785932], [4.979759, 2.495223, 10.688289], [3.729253, -1.233151, 9.016727], [8.184509, 4.724247, 9.018106], [5.226471, 0.736095, 9.016538], [4.719053, 4.254109, 9.016925], [1.763752, 0.262626, 9.015323], [5.448771, -0.995259, 7.240367], [7.45747, -2.473811, 7.345698], [4.496095, 5.984294, 7.238804], [6.452494, 4.503098, 7.239891], [3.49353, 0.486364, 7.239546], [4.685887, 4.181498, 5.558189], [1.689539, 0.297731, 5.558451], [3.730213, -1.230851, 5.389892], [8.255159, 4.69406, 5.559846], [5.258585, 0.809045, 5.559375]]}, "relaxed_by_dft_angstrom": {"symbols": ["Co", "Co", "Co", "Co", "Co", "Co", "Co", "Co", "Co", "Co", "Co", "Co", "Co", "Co", "Co", "Co", "Co", "Co", "Co", "Co", "Co", "Co", "Co", "Co", "Co", "Co", "Co", "Co", "Co", "Co", "Co", "Co", "Co", "Co", "Co", "Co", "Co", "Co", "Co", "Co", "Co", "Co", "Co", "Co", "Co", "Co", "Co", "Co", "Co", "Co", "Co", "Co", "Co", "Co", "Co", "Co", "Co", "Co", "Co", "Co", "Co", "Co", "Co", "Co", "Co", "Co", "Co", "Co", "Co", "Co", "Co", "Co", "Co", "Co", "Co", "Co", "Co", "Co", "Co", "Co", "Co", "Co", "Co", "Co", "Co", "Co", "Co", "Co", "Co", "Co", "Co", "Co", "Co", "Co", "Co", "Co", "Co", "Co", "Co", "Co"], "cell": [[7.453895, -2.484632, 0.0], [2.484632, 7.453895, 0.0], [0.041411, -0.082821, 18.012229]], "positions": [[7.574829, 2.418711, 14.557733], [2.432145, 2.408647, 14.555177], [2.541164, 4.8124, 14.54188], [4.997622, 2.438359, 14.390403], [7.501468, 0.018266, 14.568661], [8.760157, 3.667073, 16.238679], [3.775393, 3.638, 16.252567], [6.242209, 1.196888, 16.241998], [1.262055, 1.164891, 16.256473], [1.288668, 3.663792, 16.35432], [2.48478, 7.466717, 0.010639], [7.432556, 0.006865, 0.010212], [7.447611, 2.520779, 0.010316], [2.496038, 2.474037, 0.010935], [2.510206, 4.99364, 0.011153], [1.222444, 1.245851, 1.785334], [1.245297, 3.739597, 1.678866], [8.720533, 3.748169, 1.787261], [3.738557, 3.717602, 1.785328], [6.205424, 1.27712, 1.787202], [2.399749, 2.491655, 3.476951], [2.492056, 4.89271, 3.477289], [2.486952, 7.46588, 3.64385], [7.45224, 0.099365, 3.477366], [7.544876, 2.500732, 3.477572], [2.786984, 5.782823, 12.481741], [7.147217, -0.809918, 12.484297], [6.650999, 2.804309, 12.497594], [8.710272, 1.224636, 12.649071], [3.307243, 2.195138, 12.470813], [6.981502, 1.012804, 10.800795], [1.482753, 2.0117, 10.786907], [8.463848, 2.965188, 10.797476], [2.965526, 3.969527, 10.783001], [7.465246, -2.477787, 10.685154], [8.699212, 1.249433, 9.016606], [3.215365, 2.22967, 9.017033], [2.750897, 5.702629, 9.016929], [7.196454, -0.715217, 9.016311], [6.736006, 2.75362, 9.016092], [2.965117, 3.972084, 7.241911], [4.973826, 2.494118, 7.348379], [6.981194, 1.015268, 7.239984], [1.482923, 2.017292, 7.241917], [8.464552, 2.970443, 7.240043], [7.152775, -0.802818, 5.550295], [6.644372, 2.799658, 5.549956], [8.699845, 1.251672, 5.383395], [3.301175, 2.189917, 5.549879], [2.793218, 5.792469, 5.549673], [2.605566, -0.06592, 14.557733], [7.401409, 4.893279, 14.555177], [5.025795, -0.156864, 14.54188], [2.51299, 7.407622, 14.390403], [5.016837, 4.987529, 14.568661], [3.790894, 1.182442, 16.238679], [6.260024, -1.331263, 16.252567], [3.757577, 6.166151, 16.241998], [6.231318, 3.649522, 16.256473], [6.257931, 6.148423, 16.35432], [4.969412, 2.497453, 0.010639], [4.947925, 4.976129, 0.010212], [2.478348, 0.036147, 0.010316], [7.465301, 4.958669, 0.010935], [4.994838, 0.024376, 0.011153], [6.191707, 3.730483, 1.785334], [6.21456, 6.224229, 1.678866], [3.751269, 1.263538, 1.787261], [6.223189, -1.251661, 1.785328], [3.720792, 6.246383, 1.787202], [7.369012, 4.976286, 3.476951], [4.976688, -0.076554, 3.477289], [4.971583, 2.496616, 3.64385], [4.967609, 5.068629, 3.477366], [2.575613, 0.016101, 3.477572], [5.271616, 0.813559, 12.481741], [4.662586, 4.159346, 12.484297], [1.681735, 0.319677, 12.497594], [3.741009, -1.259995, 12.649071], [8.276506, 4.679769, 12.470813], [4.49687, 5.982068, 10.800795], [6.452016, 4.496331, 10.786907], [3.494584, 0.480557, 10.797476], [5.450158, -0.999736, 10.783001], [4.980614, 2.491477, 10.685154], [3.729948, -1.235199, 9.016606], [8.184628, 4.714302, 9.017033], [5.235528, 0.733366, 9.016929], [4.711823, 4.254047, 9.016311], [1.766742, 0.268989, 9.016092], [5.449749, -0.99718, 7.241911], [7.458458, -2.475146, 7.348379], [4.496562, 5.984532, 7.239984], [6.452186, 4.501924, 7.241917], [3.495288, 0.485811, 7.240043], [4.668143, 4.166445, 5.550295], [1.675108, 0.315026, 5.549956], [3.730581, -1.232959, 5.383395], [8.270438, 4.674549, 5.549879], [5.27785, 0.823206, 5.549673]]}}, {"cell": "Σ5(100) twist boundary with one Bi", "site": "in place of one Co, with the grains slid, 12 neighbours at 2.66–2.74 Å and the next at 3.39", "energy_from_the_grain_eV": -1.184, "dft_version": "0.2.0", "k_mesh": [4, 4, 2], "energy_eV": -520423.4552213869, "stress_GPa": [[0.0556, -0.0015, 0.0438], [-0.0015, 0.0583, -0.0912], [0.0438, -0.0912, -1.5049]], "total_site_moment_bohr_magnetons": 192.77, "start_made_by": "relaxation in the learned potential PET-OMat", "start_angstrom": {"symbols": ["Co", "Co", "Co", "Co", "Co", "Co", "Co", "Co", "Co", "Co", "Co", "Co", "Co", "Co", "Co", "Co", "Co", "Co", "Co", "Co", "Co", "Co", "Co", "Co", "Co", "Co", "Co", "Co", "Co", "Co", "Co", "Co", "Co", "Co", "Co", "Co", "Co", "Co", "Co", "Co", "Co", "Co", "Co", "Co", "Co", "Co", "Bi", "Co", "Co", "Co", "Co", "Co", "Co", "Co", "Co", "Co", "Co", "Co", "Co", "Co", "Co", "Co", "Co", "Co", "Co", "Co", "Co", "Co", "Co", "Co", "Co", "Co", "Co", "Co", "Co", "Co", "Co", "Co", "Co", "Co", "Co", "Co", "Co", "Co", "Co", "Co", "Co", "Co", "Co", "Co", "Co", "Co", "Co", "Co", "Co", "Co", "Co", "Co", "Co", "Co"], "cell": [[7.453895, -2.484632, 0.0], [2.484632, 7.453895, 0.0], [0.041411, -0.082821, 18.012229]], "positions": [[7.694464, 1.930832, 14.561524], [2.764098, 1.851947, 14.544948], [2.769843, 4.400435, 14.397584], [5.275243, 1.999317, 14.577694], [7.800467, -0.53709, 14.561682], [8.995155, 3.147011, 16.244843], [4.008667, 3.189766, 16.240937], [6.483396, 0.675949, 16.248762], [1.539399, 0.69074, 16.34016], [1.555647, 3.179881, 16.235905], [2.721311, 6.974233, -0.019663], [7.69444, -0.457883, -0.016892], [7.721562, 2.000533, -0.001533], [2.748154, 2.007003, -0.015667], [2.743186, 4.488827, -0.011781], [1.493679, 0.765085, 1.667366], [1.510146, 3.242127, 1.750965], [8.978027, 3.230376, 1.749213], [3.950909, 3.268239, 1.749268], [6.445847, 0.737126, 1.749351], [2.689815, 1.955961, 3.473985], [2.743713, 4.467146, 3.60317], [2.759648, 7.020417, 3.474248], [7.74543, -0.480147, 3.47718], [7.740575, 1.969144, 3.37662], [2.458221, 6.176752, 12.503296], [6.893394, -0.208379, 12.518643], [6.453094, 3.236793, 12.659794], [8.514209, 1.712455, 12.48353], [3.034933, 2.770168, 12.500021], [6.700953, 1.517928, 10.814663], [1.251896, 2.464106, 10.831211], [8.18135, 3.475254, 10.809934], [2.744647, 4.479227, 10.724913], [7.232432, -1.972567, 10.83606], [8.449217, 1.734986, 9.061422], [2.991593, 2.708779, 9.058014], [2.489866, 6.245373, 9.059328], [6.979003, -0.231889, 9.056937], [6.464937, 3.246209, 9.049972], [2.73671, 4.481461, 7.375967], [4.669912, 2.980847, 7.363609], [6.723425, 1.44661, 7.362991], [1.291197, 2.468918, 7.282051], [8.259635, 3.498491, 7.362593], [6.920283, -0.143311, 5.571705], [6.450639, 3.258173, 5.349468], [8.647468, 1.594029, 5.496703], [3.109372, 2.746534, 5.570564], [2.40062, 6.214775, 5.569223], [2.727658, -0.555953, 14.562517], [7.731134, 4.333902, 14.543891], [5.254235, -0.568857, 14.397502], [2.788249, 6.965996, 14.578581], [5.3189, 4.430182, 14.559933], [4.031031, 0.663153, 16.242817], [6.488193, -1.780231, 16.238835], [3.999464, 5.640027, 16.246128], [6.508246, 3.175391, 16.353637], [6.525415, 5.659658, 16.238105], [5.20652, 1.998902, -0.002356], [5.203121, 4.511075, 0.000408], [2.745795, -0.484769, -0.018462], [7.716668, 4.497854, 0.001178], [5.227531, -0.480642, -0.011589], [6.463252, 3.249689, 1.689688], [6.481345, 5.762562, 1.748837], [3.972775, 0.748123, 1.751778], [6.471012, -1.704499, 1.751587], [3.963643, 5.742045, 1.753111], [7.726046, 4.494607, 3.375573], [5.228895, -0.502709, 3.601566], [5.177013, 1.995594, 3.373932], [5.206152, 4.557301, 3.379919], [2.715012, -0.446158, 3.476739], [4.946848, 1.208117, 12.501941], [4.409609, 4.756036, 12.516635], [1.483651, 0.752559, 12.669262], [3.545459, -0.776662, 12.485033], [7.999259, 5.253676, 12.498706], [4.218325, 6.488796, 10.830203], [6.223171, 4.95052, 10.815414], [3.210178, 0.992535, 10.825833], [5.229131, -0.489937, 10.725153], [4.746482, 2.998488, 10.820207], [3.458008, -0.744739, 9.060624], [7.965691, 5.215734, 9.058331], [4.969634, 1.253945, 9.060007], [4.472673, 4.742088, 9.057063], [1.495544, 0.761468, 9.059722], [5.221396, -0.486732, 7.374996], [7.234673, -1.932966, 7.281544], [4.18248, 6.496251, 7.279554], [6.205664, 5.034224, 7.364458], [3.20971, 0.957573, 7.279846], [4.26314, 4.86655, 5.498894], [1.480202, 0.77817, 5.39309], [3.503151, -0.847192, 5.57183], [8.123204, 5.404995, 5.494295], [4.837482, 1.071639, 5.49222]]}, "relaxed_by_dft_angstrom": {"symbols": ["Co", "Co", "Co", "Co", "Co", "Co", "Co", "Co", "Co", "Co", "Co", "Co", "Co", "Co", "Co", "Co", "Co", "Co", "Co", "Co", "Co", "Co", "Co", "Co", "Co", "Co", "Co", "Co", "Co", "Co", "Co", "Co", "Co", "Co", "Co", "Co", "Co", "Co", "Co", "Co", "Co", "Co", "Co", "Co", "Co", "Co", "Bi", "Co", "Co", "Co", "Co", "Co", "Co", "Co", "Co", "Co", "Co", "Co", "Co", "Co", "Co", "Co", "Co", "Co", "Co", "Co", "Co", "Co", "Co", "Co", "Co", "Co", "Co", "Co", "Co", "Co", "Co", "Co", "Co", "Co", "Co", "Co", "Co", "Co", "Co", "Co", "Co", "Co", "Co", "Co", "Co", "Co", "Co", "Co", "Co", "Co", "Co", "Co", "Co", "Co"], "cell": [[7.453895, -2.484632, 0.0], [2.484632, 7.453895, 0.0], [0.041411, -0.082821, 18.012229]], "positions": [[7.65463, 1.926636, 14.563049], [2.788941, 1.847735, 14.550826], [2.763392, 4.427776, 14.394093], [5.264341, 2.014727, 14.575284], [7.820523, -0.54855, 14.565634], [8.991951, 3.153143, 16.244423], [4.006824, 3.195353, 16.237791], [6.47948, 0.681016, 16.24752], [1.535465, 0.693599, 16.335425], [1.554658, 3.183901, 16.234861], [2.716075, 6.981622, -0.018044], [7.700625, -0.453535, -0.017373], [7.710127, 1.991128, -0.004242], [2.752369, 2.017831, -0.016158], [2.732733, 4.498219, -0.010685], [1.490899, 0.769676, 1.66677], [1.508585, 3.244538, 1.747732], [8.972681, 3.234914, 1.745658], [3.951546, 3.276372, 1.74666], [6.439987, 0.745205, 1.747498], [2.713217, 1.962043, 3.470871], [2.737642, 4.492661, 3.597352], [2.749471, 7.031171, 3.475609], [7.755142, -0.490117, 3.473688], [7.701622, 1.974801, 3.369067], [2.430549, 6.145997, 12.503241], [6.904779, -0.185836, 12.512003], [6.472698, 3.215706, 12.668462], [8.523721, 1.692555, 12.488816], [3.037076, 2.796033, 12.496013], [6.70208, 1.512405, 10.814424], [1.258751, 2.46171, 10.830183], [8.184242, 3.46703, 10.810026], [2.745969, 4.475216, 10.72475], [7.234758, -1.975752, 10.834538], [8.45314, 1.724311, 9.064613], [3.001284, 2.712516, 9.06754], [2.479769, 6.239426, 9.066688], [6.989214, -0.234519, 9.066247], [6.466335, 3.231483, 9.061401], [2.738823, 4.475722, 7.375908], [4.679816, 2.970037, 7.360147], [6.730291, 1.445757, 7.360492], [1.292248, 2.463126, 7.288366], [8.255797, 3.49619, 7.359355], [6.927274, -0.118276, 5.577693], [6.470528, 3.236478, 5.361835], [8.647668, 1.575385, 5.497355], [3.115159, 2.772754, 5.574815], [2.36832, 6.181104, 5.573691], [2.685115, -0.561799, 14.56152], [7.754166, 4.331933, 14.552278], [5.247675, -0.541793, 14.394083], [2.775603, 6.983634, 14.574166], [5.336712, 4.416933, 14.566564], [4.025375, 0.66712, 16.243088], [6.488618, -1.772573, 16.23728], [3.993483, 5.647439, 16.24638], [6.504713, 3.178126, 16.349177], [6.52251, 5.665984, 16.235562], [5.196404, 2.007971, -0.00528], [5.211576, 4.519778, -0.004812], [2.736286, -0.48949, -0.017146], [7.725318, 4.507093, -0.00352], [5.216997, -0.470859, -0.010675], [6.459609, 3.254879, 1.668346], [6.481231, 5.766147, 1.745067], [3.966641, 0.75441, 1.749267], [6.471867, -1.697417, 1.749674], [3.960108, 5.750027, 1.751177], [7.73935, 4.489867, 3.369361], [5.221339, -0.477158, 3.597296], [5.177516, 2.017631, 3.37554], [5.228553, 4.536512, 3.37616], [2.685349, -0.452243, 3.472448], [4.916006, 1.177033, 12.50288], [4.420196, 4.782084, 12.511838], [1.50298, 0.731268, 12.672663], [3.554676, -0.793518, 12.489164], [8.005387, 5.280456, 12.496284], [4.21971, 6.482067, 10.826094], [6.230355, 4.946547, 10.819089], [3.214085, 0.984372, 10.821339], [5.230308, -0.494443, 10.725], [4.749995, 2.995848, 10.822959], [3.462192, -0.755907, 9.06792], [7.974815, 5.218265, 9.063332], [4.95894, 1.248249, 9.063293], [4.484044, 4.739696, 9.06157], [1.496846, 0.746565, 9.056277], [5.222821, -0.493261, 7.375253], [7.237762, -1.941712, 7.286519], [4.189105, 6.490471, 7.284616], [6.204881, 5.021257, 7.35876], [3.210127, 0.954268, 7.286782], [4.285603, 4.884806, 5.505426], [1.493935, 0.758139, 5.377496], [3.519313, -0.868476, 5.56913], [8.123245, 5.416634, 5.500245], [4.811238, 1.054793, 5.502354]]}}, {"cell": "Σ5(100) twist boundary with one Bi", "site": "in place of one Co, 0.2 Å from site 4, with like sites only 2.28 Å apart, 11 neighbours at 2.50–3.00 Å and the next at 3.21", "energy_from_the_grain_eV": -1.074, "dft_version": "0.2.0", "k_mesh": [4, 4, 2], "energy_eV": -520423.3276844113, "stress_GPa": [[0.1171, -0.124, 0.0554], [-0.124, 0.0692, 0.6108], [0.0554, 0.6108, -1.7926]], "total_site_moment_bohr_magnetons": 192.72, "start_made_by": "relaxation in the learned potential PET-OMat", "start_angstrom": {"symbols": ["Co", "Co", "Co", "Co", "Co", "Co", "Co", "Co", "Co", "Co", "Co", "Co", "Co", "Co", "Co", "Co", "Co", "Co", "Co", "Co", "Co", "Co", "Co", "Co", "Co", "Co", "Co", "Co", "Co", "Co", "Co", "Co", "Co", "Co", "Co", "Co", "Co", "Co", "Co", "Co", "Co", "Co", "Co", "Co", "Co", "Co", "Co", "Co", "Co", "Co", "Co", "Co", "Co", "Co", "Co", "Co", "Co", "Co", "Co", "Co", "Co", "Co", "Co", "Co", "Co", "Co", "Co", "Co", "Co", "Co", "Co", "Co", "Co", "Bi", "Co", "Co", "Co", "Co", "Co", "Co", "Co", "Co", "Co", "Co", "Co", "Co", "Co", "Co", "Co", "Co", "Co", "Co", "Co", "Co", "Co", "Co", "Co", "Co", "Co", "Co"], "cell": [[7.453895, -2.484632, 0.0], [2.484632, 7.453895, 0.0], [0.041411, -0.082821, 18.012229]], "positions": [[7.627348, 2.589426, 14.509998], [2.500217, 2.577303, 14.567074], [2.566682, 4.947207, 14.573471], [5.038579, 2.520789, 14.386908], [7.522946, 0.150325, 14.524259], [8.794767, 3.812361, 16.238778], [3.826388, 3.785781, 16.24936], [6.290353, 1.341983, 16.204952], [1.305316, 1.305895, 16.193375], [1.304878, 3.805178, 16.31069], [2.549959, 7.623729, -0.032937], [7.483475, 0.153712, -0.02993], [7.466381, 2.661119, -0.032038], [2.518697, 2.632087, -0.028115], [2.538567, 5.137283, -0.03249], [1.321697, 1.425216, 1.797777], [1.232181, 3.900848, 1.65156], [8.742836, 3.894605, 1.679805], [3.697837, 3.84692, 1.670284], [6.226917, 1.387564, 1.755791], [2.468594, 2.776046, 3.456164], [2.262584, 5.140869, 3.494449], [2.624876, 7.592136, 3.612762], [7.495796, 0.226094, 3.491662], [7.443319, 2.654033, 3.481116], [2.74759, 5.66357, 12.457989], [7.100136, -0.928405, 12.525288], [6.613181, 2.636159, 12.467673], [8.709002, 1.146308, 12.647408], [3.259917, 2.031854, 12.505001], [6.948933, 0.868876, 10.815247], [1.441013, 1.873904, 10.836015], [8.429179, 2.828864, 10.790345], [2.933997, 3.830846, 10.802363], [7.410003, -2.606127, 10.71363], [8.651761, 1.100876, 9.056234], [3.154372, 2.082823, 9.05821], [2.715685, 5.569898, 9.04367], [7.163914, -0.857243, 9.053672], [6.693326, 2.611347, 9.054661], [2.905853, 3.811084, 7.315919], [4.919585, 2.339202, 7.417103], [6.935616, 0.865312, 7.276195], [1.405348, 1.870842, 7.250318], [8.424836, 2.818371, 7.30757], [7.043223, -0.910497, 5.501916], [6.616805, 2.619056, 5.602191], [8.675146, 1.155385, 5.414064], [3.188894, 2.043227, 5.570584], [2.762609, 5.608177, 5.662785], [2.664676, 0.099996, 14.509499], [7.460144, 5.057297, 14.570102], [5.051138, -0.025619, 14.567665], [2.557718, 7.482078, 14.388213], [5.033247, 5.118629, 14.52725], [3.829205, 1.327143, 16.235394], [6.312749, -1.18613, 16.22726], [3.809924, 6.309462, 16.221204], [6.267454, 3.796272, 16.211713], [6.274685, 6.292452, 16.326785], [5.008398, 2.640086, -0.021982], [4.992751, 5.134478, -0.003932], [2.525842, 0.195605, -0.020762], [7.500316, 5.114285, -0.028601], [5.043095, 0.158394, -0.032356], [6.277394, 3.831594, 1.69482], [6.310744, 6.416892, 1.630559], [3.803384, 1.417906, 1.698822], [6.327344, -1.107972, 1.709861], [3.717895, 6.459384, 1.683231], [7.639584, 5.106287, 3.43258], [5.077715, -0.030306, 3.45447], [4.915625, 2.360624, 3.714751], [4.932431, 5.209625, 3.611641], [2.754545, 0.460463, 3.631703], [5.222781, 0.696964, 12.45529], [4.618336, 4.043802, 12.518978], [1.64833, 0.149242, 12.470083], [3.736721, -1.34583, 12.645402], [8.230216, 4.509849, 12.511368], [4.466466, 5.838075, 10.802459], [6.41588, 4.358491, 10.826027], [3.452465, 0.34124, 10.787695], [5.419054, -1.143677, 10.812323], [4.920093, 2.366882, 10.704048], [3.700321, -1.3802, 9.043657], [8.14834, 4.574868, 9.051097], [5.204116, 0.58424, 9.06271], [4.679035, 4.118133, 9.042313], [1.709617, 0.129965, 9.043962], [5.438548, -1.138592, 7.301034], [7.396972, -2.610813, 7.354815], [4.487139, 5.840817, 7.283827], [6.454471, 4.348226, 7.267391], [3.445996, 0.359734, 7.310627], [4.626462, 3.936415, 5.734533], [1.62061, 0.152333, 5.619307], [3.857548, -1.291304, 5.520181], [8.252859, 4.453749, 5.519077], [5.192694, 0.732034, 5.612208]]}, "relaxed_by_dft_angstrom": {"symbols": ["Co", "Co", "Co", "Co", "Co", "Co", "Co", "Co", "Co", "Co", "Co", "Co", "Co", "Co", "Co", "Co", "Co", "Co", "Co", "Co", "Co", "Co", "Co", "Co", "Co", "Co", "Co", "Co", "Co", "Co", "Co", "Co", "Co", "Co", "Co", "Co", "Co", "Co", "Co", "Co", "Co", "Co", "Co", "Co", "Co", "Co", "Co", "Co", "Co", "Co", "Co", "Co", "Co", "Co", "Co", "Co", "Co", "Co", "Co", "Co", "Co", "Co", "Co", "Co", "Co", "Co", "Co", "Co", "Co", "Co", "Co", "Co", "Co", "Bi", "Co", "Co", "Co", "Co", "Co", "Co", "Co", "Co", "Co", "Co", "Co", "Co", "Co", "Co", "Co", "Co", "Co", "Co", "Co", "Co", "Co", "Co", "Co", "Co", "Co", "Co"], "cell": [[7.453895, -2.484632, 0.0], [2.484632, 7.453895, 0.0], [0.041411, -0.082821, 18.012229]], "positions": [[7.61822, 2.58109, 14.515692], [2.492806, 2.572492, 14.571302], [2.556539, 4.943336, 14.569959], [5.022852, 2.499971, 14.383759], [7.515984, 0.130828, 14.535762], [8.786596, 3.801388, 16.246719], [3.814628, 3.775737, 16.245794], [6.277166, 1.330587, 16.207512], [1.29894, 1.296092, 16.191954], [1.2974, 3.797889, 16.315936], [2.539026, 7.615691, -0.03948], [7.476535, 0.145007, -0.034013], [7.450924, 2.656829, -0.036335], [2.509794, 2.633202, -0.034624], [2.528364, 5.135754, -0.033458], [1.309276, 1.427694, 1.784655], [1.220749, 3.900065, 1.637851], [8.725549, 3.893596, 1.670716], [3.68839, 3.847114, 1.682702], [6.209217, 1.373692, 1.741895], [2.470275, 2.788285, 3.44109], [2.241807, 5.166882, 3.478664], [2.60812, 7.605686, 3.606171], [7.486833, 0.215797, 3.481468], [7.414223, 2.638566, 3.46625], [2.758979, 5.67021, 12.463835], [7.120846, -0.912663, 12.516709], [6.623566, 2.638161, 12.465921], [8.709181, 1.168813, 12.652371], [3.266978, 2.040222, 12.508453], [6.96001, 0.879635, 10.814144], [1.4551, 1.883694, 10.842978], [8.441166, 2.838722, 10.788186], [2.943605, 3.840094, 10.807116], [7.421536, -2.597498, 10.714644], [8.667246, 1.108452, 9.059277], [3.164297, 2.090395, 9.057864], [2.724357, 5.572838, 9.044667], [7.180535, -0.852614, 9.056985], [6.700047, 2.615284, 9.055045], [2.911439, 3.802839, 7.313923], [4.94122, 2.334043, 7.420684], [6.954867, 0.873733, 7.287532], [1.420036, 1.865998, 7.243095], [8.438066, 2.822197, 7.314139], [7.066487, -0.898886, 5.507458], [6.647806, 2.609889, 5.605927], [8.673429, 1.15853, 5.414361], [3.191364, 2.029611, 5.548249], [2.753837, 5.593238, 5.661812], [2.653801, 0.094187, 14.514606], [7.455767, 5.055228, 14.572523], [5.041571, -0.027677, 14.562158], [2.542099, 7.464653, 14.38645], [5.023691, 5.102382, 14.530505], [3.820364, 1.31601, 16.245715], [6.299219, -1.198617, 16.229214], [3.800344, 6.299496, 16.225689], [6.255124, 3.788293, 16.204845], [6.263949, 6.282975, 16.326795], [4.998202, 2.631095, -0.028753], [4.986312, 5.125929, -0.011005], [2.512605, 0.19002, -0.019389], [7.486632, 5.110751, -0.032494], [5.028723, 0.148748, -0.039148], [6.252005, 3.823975, 1.708592], [6.301759, 6.401285, 1.632417], [3.792568, 1.419327, 1.695296], [6.320805, -1.115962, 1.707758], [3.708562, 6.457674, 1.697428], [7.642491, 5.101617, 3.427795], [5.0522, -0.018966, 3.460594], [4.929184, 2.367858, 3.694158], [4.91909, 5.200414, 3.626376], [2.738659, 0.465404, 3.614371], [5.233286, 0.702934, 12.457583], [4.639427, 4.05866, 12.507553], [1.659014, 0.148662, 12.468513], [3.738999, -1.321553, 12.645693], [8.235921, 4.515519, 12.514772], [4.475002, 5.848177, 10.797739], [6.426475, 4.370074, 10.832956], [3.462645, 0.352476, 10.785401], [5.43042, -1.135909, 10.815751], [4.932428, 2.374407, 10.702862], [3.712862, -1.371927, 9.043537], [8.156534, 4.579773, 9.054133], [5.21327, 0.591239, 9.065928], [4.691936, 4.120269, 9.039791], [1.713836, 0.133927, 9.043397], [5.452381, -1.122839, 7.309102], [7.402707, -2.608248, 7.361263], [4.483855, 5.847115, 7.293194], [6.473914, 4.355872, 7.265171], [3.457748, 0.364004, 7.317817], [4.646186, 3.934892, 5.763263], [1.624848, 0.125805, 5.620855], [3.876355, -1.271048, 5.534956], [8.261434, 4.467044, 5.523903], [5.210768, 0.732154, 5.620135]]}}, {"cell": "Σ5(100) twist boundary with one Bi", "site": "interstitial, 12 neighbours at 2.55–2.91 Å and the next at 3.33", "energy_from_the_grain_eV": -0.414, "dft_version": "0.2.0", "k_mesh": [4, 4, 2], "energy_eV": -525554.0815203687, "stress_GPa": [[-1.9739, 0.0985, 0.1391], [0.0985, -2.3534, -0.1388], [0.1391, -0.1388, -3.3638]], "total_site_moment_bohr_magnetons": 193.74, "start_made_by": "relaxation in the learned potential PET-OMat", "start_angstrom": {"symbols": ["Co", "Co", "Co", "Co", "Co", "Co", "Co", "Co", "Co", "Co", "Co", "Co", "Co", "Co", "Co", "Co", "Co", "Co", "Co", "Co", "Co", "Co", "Co", "Co", "Co", "Co", "Co", "Co", "Co", "Co", "Co", "Co", "Co", "Co", "Co", "Co", "Co", "Co", "Co", "Co", "Co", "Co", "Co", "Co", "Co", "Co", "Co", "Co", "Co", "Co", "Co", "Co", "Co", "Co", "Co", "Co", "Co", "Co", "Co", "Co", "Co", "Co", "Co", "Co", "Co", "Co", "Co", "Co", "Co", "Co", "Co", "Co", "Co", "Co", "Co", "Co", "Co", "Co", "Co", "Co", "Co", "Co", "Co", "Co", "Co", "Co", "Co", "Co", "Co", "Co", "Co", "Co", "Co", "Co", "Co", "Co", "Co", "Co", "Co", "Co", "Bi"], "cell": [[7.453895, -2.484632, 0.0], [2.484632, 7.453895, 0.0], [0.041411, -0.082821, 18.012229]], "positions": [[9.770128, 2.841237, 12.32996], [2.524477, 2.533253, 14.652686], [2.977546, 4.875172, 14.521799], [4.885412, 2.54588, 14.363398], [7.629762, -0.094143, 14.648631], [9.00672, 3.789881, 16.404127], [3.986846, 3.74684, 16.375409], [6.392325, 1.26096, 16.392583], [1.458764, 1.217512, 16.336996], [1.512445, 3.727266, 16.435962], [2.70598, 7.545094, 0.081709], [7.649657, 0.120118, 0.082887], [7.653978, 2.625833, 0.063678], [2.667775, 2.585422, 0.085447], [2.724529, 5.092008, 0.077852], [1.44624, 1.340738, 1.865258], [1.426413, 3.871453, 1.766302], [8.899343, 3.839025, 1.808601], [3.951224, 3.822876, 1.77263], [6.427055, 1.389876, 1.848669], [2.635244, 2.660824, 3.479521], [2.730028, 5.002058, 3.470759], [2.62036, 7.514796, 3.609578], [7.649849, 0.140428, 3.49185], [7.748677, 2.661508, 3.625381], [4.168936, 6.439592, 12.89788], [6.484141, -0.935828, 12.715584], [6.324967, 2.581048, 12.275343], [8.328179, 0.944282, 12.433646], [3.169331, 2.315618, 12.45378], [6.622023, 0.787887, 10.726165], [1.18021, 1.865273, 10.657132], [8.131933, 2.757342, 10.609027], [2.693873, 3.787836, 10.622678], [7.301523, -2.616368, 10.876141], [8.384228, 1.046485, 8.943442], [2.906159, 2.014265, 8.962568], [2.459269, 5.575092, 8.975544], [6.899973, -0.929159, 8.991516], [6.406615, 2.565591, 8.951717], [2.680918, 3.804716, 7.252214], [4.661256, 2.335165, 7.275336], [6.661427, 0.802013, 7.20679], [1.164047, 1.818481, 7.190746], [8.153494, 2.79071, 7.284578], [6.79727, -0.942687, 5.424743], [6.395307, 2.578263, 5.569372], [8.47388, 1.098252, 5.445175], [2.967228, 1.988213, 5.576384], [2.417937, 5.62055, 5.580662], [2.881388, 0.14712, 14.515858], [7.710123, 5.221545, 14.596755], [5.244978, 0.064653, 14.643695], [2.646597, 7.399488, 14.544724], [5.299525, 5.039824, 14.615306], [3.9468, 1.325522, 16.353085], [6.457019, -1.219923, 16.422699], [4.013872, 6.243491, 16.280449], [6.412604, 3.829237, 16.393274], [6.463925, 6.307457, 16.378199], [5.174423, 2.607232, 0.081098], [5.167826, 5.104003, 0.077209], [2.681276, 0.137361, 0.078642], [7.641932, 5.075454, 0.086233], [5.181393, 0.143139, 0.092221], [6.413663, 3.827072, 1.851], [6.391469, 6.353846, 1.777652], [3.929919, 1.361259, 1.823509], [6.438156, -1.149784, 1.765162], [3.939858, 6.355123, 1.865647], [7.607826, 5.144848, 3.473812], [5.219941, 0.036701, 3.462127], [5.114339, 2.550439, 3.614038], [5.16738, 5.103284, 3.496372], [2.785947, 0.175781, 3.627009], [4.854376, 0.76189, 12.462447], [4.550649, 4.126335, 12.490328], [1.289875, 1.162441, 12.881594], [3.914643, -1.410605, 12.731871], [8.008612, 4.388555, 12.356824], [4.194693, 5.740188, 10.658245], [6.190143, 4.325286, 10.703888], [3.059552, 0.299177, 10.904678], [5.169283, -1.169337, 10.693912], [4.671611, 2.335836, 10.595351], [3.430653, -1.397353, 8.993316], [7.923262, 4.556056, 8.995838], [4.90195, 0.556321, 8.990124], [4.422216, 4.071392, 8.940844], [1.44668, 0.079868, 8.97846], [5.168454, -1.166967, 7.237471], [7.15148, -2.623075, 7.278534], [4.193473, 5.78889, 7.198307], [6.152459, 4.321022, 7.20781], [3.180752, 0.292333, 7.275278], [4.319825, 4.025464, 5.436503], [1.424052, 0.089458, 5.551845], [3.513636, -1.390896, 5.439637], [7.944076, 4.46803, 5.571223], [4.897754, 0.655509, 5.57092], [7.70164, 2.571173, 14.420051]]}, "relaxed_by_dft_angstrom": {"symbols": ["Co", "Co", "Co", "Co", "Co", "Co", "Co", "Co", "Co", "Co", "Co", "Co", "Co", "Co", "Co", "Co", "Co", "Co", "Co", "Co", "Co", "Co", "Co", "Co", "Co", "Co", "Co", "Co", "Co", "Co", "Co", "Co", "Co", "Co", "Co", "Co", "Co", "Co", "Co", "Co", "Co", "Co", "Co", "Co", "Co", "Co", "Co", "Co", "Co", "Co", "Co", "Co", "Co", "Co", "Co", "Co", "Co", "Co", "Co", "Co", "Co", "Co", "Co", "Co", "Co", "Co", "Co", "Co", "Co", "Co", "Co", "Co", "Co", "Co", "Co", "Co", "Co", "Co", "Co", "Co", "Co", "Co", "Co", "Co", "Co", "Co", "Co", "Co", "Co", "Co", "Co", "Co", "Co", "Co", "Co", "Co", "Co", "Co", "Co", "Co", "Bi"], "cell": [[7.453895, -2.484632, 0.0], [2.484632, 7.453895, 0.0], [0.041411, -0.082821, 18.012229]], "positions": [[9.761762, 2.819518, 12.34669], [2.542027, 2.524226, 14.655518], [3.005587, 4.863378, 14.502888], [4.897142, 2.549038, 14.369057], [7.638928, -0.119161, 14.667705], [9.002215, 3.777278, 16.387871], [3.986207, 3.74156, 16.377478], [6.395785, 1.265892, 16.377077], [1.455787, 1.208419, 16.3421], [1.507238, 3.725542, 16.42082], [2.702917, 7.536699, 0.086477], [7.652817, 0.114674, 0.083612], [7.650922, 2.617494, 0.075085], [2.661209, 2.589584, 0.08918], [2.717488, 5.090188, 0.079338], [1.442159, 1.335978, 1.864855], [1.428941, 3.867874, 1.760939], [8.897034, 3.835152, 1.807284], [3.948856, 3.820545, 1.762536], [6.427687, 1.387733, 1.852848], [2.639266, 2.675344, 3.481921], [2.74354, 5.014157, 3.474067], [2.608561, 7.507852, 3.605294], [7.655046, 0.110638, 3.48492], [7.744585, 2.653016, 3.625975], [4.162165, 6.447698, 12.871922], [6.493902, -0.901201, 12.730816], [6.344539, 2.557572, 12.243691], [8.311903, 0.97131, 12.395007], [3.149234, 2.40582, 12.458628], [6.59733, 0.774245, 10.723971], [1.169554, 1.885165, 10.671989], [8.145194, 2.760763, 10.586926], [2.701363, 3.79917, 10.618635], [7.298935, -2.610608, 10.860077], [8.386523, 1.044169, 8.933953], [2.898388, 2.029201, 8.95736], [2.463574, 5.576254, 8.968675], [6.892738, -0.923774, 8.983729], [6.402686, 2.552814, 8.956213], [2.68038, 3.806978, 7.254628], [4.656017, 2.335258, 7.281645], [6.663576, 0.798665, 7.203261], [1.161687, 1.813937, 7.193674], [8.154958, 2.792671, 7.294889], [6.804146, -0.940518, 5.428338], [6.409077, 2.561363, 5.581114], [8.482697, 1.10861, 5.45076], [2.949671, 1.988374, 5.575207], [2.400713, 5.625211, 5.581029], [2.837631, 0.1264, 14.567308], [7.737687, 5.231256, 14.608991], [5.218399, 0.07749, 14.65674], [2.64634, 7.368805, 14.544481], [5.301771, 5.037848, 14.639733], [3.946911, 1.319281, 16.362085], [6.455672, -1.222538, 16.422507], [4.001441, 6.23442, 16.295181], [6.422352, 3.815695, 16.377372], [6.464755, 6.296069, 16.398186], [5.176319, 2.600067, 0.085806], [5.176426, 5.089636, 0.081232], [2.679037, 0.130905, 0.078195], [7.644116, 5.074359, 0.089512], [5.180268, 0.146726, 0.095322], [6.412323, 3.821369, 1.857934], [6.394886, 6.349278, 1.768867], [3.929161, 1.363555, 1.817701], [6.43726, -1.150249, 1.755754], [3.93887, 6.348063, 1.861912], [7.614298, 5.162011, 3.478095], [5.229469, 0.048041, 3.463797], [5.094969, 2.544757, 3.616456], [5.172648, 5.079617, 3.487022], [2.778312, 0.168441, 3.617572], [4.810515, 0.764608, 12.484128], [4.622888, 4.157877, 12.477795], [1.30817, 1.159153, 12.877357], [3.92443, -1.414754, 12.758363], [8.003612, 4.394972, 12.345679], [4.205108, 5.734355, 10.660803], [6.198423, 4.33031, 10.689957], [3.0577, 0.316674, 10.890723], [5.157635, -1.157693, 10.72215], [4.658751, 2.336951, 10.59108], [3.442689, -1.3974, 8.982194], [7.927489, 4.561454, 8.991556], [4.890436, 0.564281, 8.982451], [4.431906, 4.073321, 8.930744], [1.446151, 0.076873, 8.97563], [5.167463, -1.164323, 7.242032], [7.152659, -2.622448, 7.286205], [4.19757, 5.793826, 7.200224], [6.151782, 4.32545, 7.205127], [3.177885, 0.295684, 7.28239], [4.327285, 4.030401, 5.440614], [1.439039, 0.072613, 5.554097], [3.521854, -1.377664, 5.441638], [7.92488, 4.46901, 5.5731], [4.882213, 0.659218, 5.571424], [7.708364, 2.573894, 14.39802]]}}], "run_times": ["r²SCAN equation of state in the DFT code (1 atoms): 20 s on 16 vCPUs (Intel Xeon).", "vibrations with the learned potential PET-OMat (108 atoms): 93 s on 16 vCPUs (AMD EPYC).", "search for sites, and vibrations, with the learned potential PET-OMat, 4 runs (88 to 108 atoms): 95 to 251 s each on 16 vCPUs (AMD EPYC, Intel Xeon).", "r²SCAN relaxation, 2 runs (108 atoms): 507 to 3,277 s each on 16 vCPUs (AMD EPYC, Intel Xeon).", "search for the boundary's structure with the learned potential PET-OMat, 3 runs (88 to 100 atoms): 51 to 63 s each on 16 vCPUs (AMD EPYC).", "r²SCAN relaxation, 11 runs (88 to 101 atoms): 666 to 6,044 s each on 60 vCPUs (AMD EPYC, Intel Xeon)."]}